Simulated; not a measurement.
{"material": "Co in Ti at 500 K", "family": "solutes at the grain boundaries of liners, plugs and other chip metals", "design": {"metal": "Ti", "solute": "Co", "kelvin": 500}, "subject": "A solute's segregation to high-angle grain boundaries of a metal", "method": "The DFT code: r²SCAN with PAW at 420 eV and Gaussian smearing of 0.2 eV, extrapolated to none, with spin where the host is Co, and a starting spin on solutes that may keep one. One solute lies in a crystal of 96 to 128 atoms, or at one of three high-angle boundaries in a periodic bicrystal of 80 to 112. The learned potential PET-OMat (or PET-MAD, for Ti, and for O and F in Co, Mo and W) picks up to four sites at each, and DFT relaxes them. The boundaries' widths, the harmonic vibrations and the thermal expansion come from such a potential. White and Coghlan's isotherm combines the sites. Each energy is corrected, from DFT's stress, for the strain that the cell would release if the grain could swell or the boundary widen. The boundary's stiffness is the potential's.", "check_against_measurements": {"summary": "No usable free energy of one solute was found measured in any of these metals, so the checks are on others. On fourteen pairs in Cu, Ni, Al, Pt and Nb, the change between two solutes was 0.28 eV off, against 0.46 for predicting no change, and on ten in Fe it was 0.55 against 0.35, mostly since P and S were 1.1 and 0.7 eV too strong, with nearly every large change in the right direction. The measured values were about 0.6 of ours, so the error grows with the strength. Four pairs in hcp metals were checked, which is too few for a verdict. Ca and Y in Mg (−0.37 and −0.25 eV) were near the −0.32 and −0.27 that we derived from single boundaries' profiles (Mouhib 2024, whose own value from the peak is about −0.16, and Robson 2016). Co and Cr in Zr were too strong by 1.2 and 0.5 eV, against tracer diffusion's −0.07 and 0 (Corvalán Moya 2007), and the cause is unchecked. In an as-grown Ru film, which needn't be at equilibrium, one impurity that segregates in our calculation wasn't enriched at the boundaries (Wang and co-workers). Nothing checks the deepest site or the added volume, and the clean boundaries' energies, which the reports print, failed a check against hot metals, by threefold in W and Mo.", "properties": {"free energy of segregation to the boundaries": {"bar": "unchecked", "least_change_taken_as_resolved": "0.7 eV"}}, "failed": {"a clean boundary's energy": "an error in a change of 0.60 in the logarithm, against a bar of 0.30 and 0.50 for predicting no change"}}, "limits": "Three ordered boundaries stand for a polycrystal's. The sites fill independently, so solutes neither attract nor repel one another, beyond their own images 5 to 10 Å away. Whether the solute would dissolve or precipitate isn't tested. A site is set aside if the boundary rebuilds around it and stays so without the solute. In the small cell one grain can slide about 1 Å towards a solute. Such sites are kept, and their number is rough. A solute with no preference comes out near −0.05 eV, since the sites that are counted can make several monolayers. The boundaries in Ti, hcp Co and Au include twins or other boundaries of low energy, since some that are more general rebuild in the potential. r²SCAN in the DFT code gives hcp Co a fault of −75 mJ/m², against a measured 27 (Korner 1983), and magnetises Pd, which is held nonmagnetic here. The causes are unchecked. A solute with spin starts from one state in each cell, and no lower one is sought. In test cells of non-magnetic metals, of which only Cu's had a grain boundary, other starts lowered none by more than 0.13 eV, except Co in Au (0.7 eV). At the twist boundaries of Ti and hcp Co, the k-mesh lacks some of the cell's symmetry along its long axis, which the DFT code may warn of. The effect wasn't measured.", "values": [{"property": "volume that one dissolved atom adds", "value": -6.716, "unit": "Å³"}, {"property": "free energy of segregation to the boundaries", "value": -0.708, "unit": "eV"}, {"property": "segregation energy at the deepest site that was calculated", "value": -1.037, "unit": "eV"}], "free_energy_of_segregation_eV_by_kelvin": {"400": -0.702, "500": -0.708, "600": -0.712, "700": -0.717, "800": -0.722, "900": -0.727}, "report": "Ti is hcp here, with a = 2.935 Å, c = 4.637 Å and a bulk modulus of 118 GPa.\nIn the grain, Co (in place of one Ti, 12 neighbours at 2.60–3.18 Å and the next at 3.80, +1.6 µB) changes the volume by -6.72 Å³, or -39% of one Ti atom's. The learned potential PET-MAD relaxed that cell, and r²SCAN relaxed it further.\nThe energy to move one Co from the grain to each site, without vibrations, so that a negative one attracts it. The learned potential PET-MAD picked and first relaxed these sites, and r²SCAN in the DFT code relaxed them further wherever its forces asked for that. A site's number names a place in that clean boundary, and is the same for every solute in this metal. Its count can take in other sites that are nearly alike.\n  Σ13(31-40) tilt, clean 0.84 J/m² at 0 K:\n    -1.04 eV, counted as 2.0 sites/nm² (in place of one Ti, 1.0 Å from site 7, 8 neighbours at 2.31–2.81 Å and the next at 3.06, +0.6 µB)\n    -0.79 eV, counted as 2.0 sites/nm² (in place of one Ti, 1.0 Å from site 2, 3 neighbours at 2.26–2.32 Å and the next at 2.58)\n    -0.73 eV, counted as 2.0 sites/nm² (in place of one Ti, 0.9 Å from site 4, 9 neighbours at 2.26–3.02 Å and the next at 3.32)\n    -0.70 eV, counted as 2.0 sites/nm² (interstitial, 8 neighbours at 2.38–2.84 Å and the next at 3.18, +0.2 µB)\n  (10-11) twin, clean 0.12 J/m² at 0 K:\n    -0.67 eV, counted as 6.4 sites/nm² (in place of one Ti, 0.4 Å from site 2, with like sites only 2.94 Å apart, 8 neighbours at 2.54–2.71 Å and the next at 3.15, +1.4 µB)\n    -0.19 eV, counted as 6.4 sites/nm² (in place of one Ti, 0.3 Å from site 5, with like sites only 2.82 Å apart, 12 neighbours at 2.51–3.39 Å and the next at 3.72, +1.4 µB)\n    -0.11 eV, counted as 6.4 sites/nm² (in place of one Ti, 0.4 Å from site 6, with like sites only 2.94 Å apart, 8 neighbours at 2.47–2.90 Å and the next at 3.15, +1.2 µB)\n  Σ7(0001) twist, clean 0.39 J/m² at 0 K:\n    -0.26 eV, counted as 3.8 sites/nm² (interstitial, 6 neighbours at 2.30–2.38 Å and the next at 3.15)\n    -0.26 eV, counted as 7.7 sites/nm² (in place of one Ti, 0.3 Å from site 3, with like sites only 2.95 Å apart, 5 neighbours at 2.46–2.62 Å and the next at 2.87, +0.9 µB)\n    -0.19 eV, counted as 11.5 sites/nm² (in place of one Ti, 0.4 Å from site 2, with like sites only 2.93 Å apart, 5 neighbours at 2.48–2.61 Å and the next at 2.84, +1.1 µB)\n    -0.18 eV, counted as 7.7 sites/nm² (in place of one Ti, 0.9 Å from site 1, with like sites only 2.60 Å apart, 5 neighbours at 2.44–2.52 Å and the next at 2.94, +0.7 µB)\nTo the three boundaries together, at 500 K and a quarter of a monolayer, the free energy of segregation is -0.71 eV. It would be -0.62 without the vibrations and thermal expansion, which are the learned potential's, on the structures that it relaxed.", "cells": [{"cell": "clean grain", "k_mesh": [5, 5, 4], "energy_eV": -240419.26746947475, "stress_GPa": [[-0.0823, -0.0, 0.0], [-0.0, -0.0823, 0.0], [0.0, 0.0, -0.0944]], "total_site_moment_bohr_magnetons": 0.0, "start_made_by": "the ideal lattice", "start_angstrom": {"symbols": ["Ti", "Ti", "Ti", "Ti", "Ti", "Ti", "Ti", "Ti", "Ti", "Ti", "Ti", "Ti", "Ti", "Ti", "Ti", "Ti", "Ti", "Ti", "Ti", "Ti", "Ti", "Ti", "Ti", "Ti", "Ti", "Ti", "Ti", "Ti", "Ti", "Ti", "Ti", "Ti", "Ti", "Ti", "Ti", "Ti", "Ti", "Ti", "Ti", "Ti", "Ti", "Ti", "Ti", "Ti", "Ti", "Ti", "Ti", "Ti", "Ti", "Ti", "Ti", "Ti", "Ti", "Ti", "Ti", "Ti", "Ti", "Ti", "Ti", "Ti", "Ti", "Ti", "Ti", "Ti", "Ti", "Ti", "Ti", "Ti", "Ti", "Ti", "Ti", "Ti", "Ti", "Ti", "Ti", "Ti", "Ti", "Ti", "Ti", "Ti", "Ti", "Ti", "Ti", "Ti", "Ti", "Ti", "Ti", "Ti", "Ti", "Ti", "Ti", "Ti", "Ti", "Ti", "Ti", "Ti"], "cell": [[11.7404, 0.0, 0.0], [-5.8702, 10.167485, 0.0], [0.0, 0.0, 13.9107]], "positions": [[0.0, 0.0, 0.0], [0.0, 1.694581, 2.31845], [0.0, 0.0, 4.6369], [0.0, 1.694581, 6.95535], [0.0, 0.0, 9.2738], [0.0, 1.694581, 11.59225], [-1.46755, 2.541871, 0.0], [-1.46755, 4.236452, 2.31845], [-1.46755, 2.541871, 4.6369], [-1.46755, 4.236452, 6.95535], [-1.46755, 2.541871, 9.2738], [-1.46755, 4.236452, 11.59225], [-2.9351, 5.083742, 0.0], [-2.9351, 6.778323, 2.31845], [-2.9351, 5.083742, 4.6369], [-2.9351, 6.778323, 6.95535], [-2.9351, 5.083742, 9.2738], [-2.9351, 6.778323, 11.59225], [-4.40265, 7.625613, 0.0], [-4.40265, 9.320194, 2.31845], [-4.40265, 7.625613, 4.6369], [-4.40265, 9.320194, 6.95535], [-4.40265, 7.625613, 9.2738], [-4.40265, 9.320194, 11.59225], [2.9351, 0.0, 0.0], [2.9351, 1.694581, 2.31845], [2.9351, 0.0, 4.6369], [2.9351, 1.694581, 6.95535], [2.9351, 0.0, 9.2738], [2.9351, 1.694581, 11.59225], [1.46755, 2.541871, 0.0], [1.46755, 4.236452, 2.31845], [1.46755, 2.541871, 4.6369], [1.46755, 4.236452, 6.95535], [1.46755, 2.541871, 9.2738], [1.46755, 4.236452, 11.59225], [0.0, 5.083742, 0.0], [0.0, 6.778323, 2.31845], [0.0, 5.083742, 4.6369], [0.0, 6.778323, 6.95535], [0.0, 5.083742, 9.2738], [0.0, 6.778323, 11.59225], [-1.46755, 7.625613, 0.0], [-1.46755, 9.320194, 2.31845], [-1.46755, 7.625613, 4.6369], [-1.46755, 9.320194, 6.95535], [-1.46755, 7.625613, 9.2738], [-1.46755, 9.320194, 11.59225], [5.8702, 0.0, 0.0], [5.8702, 1.694581, 2.31845], [5.8702, 0.0, 4.6369], [5.8702, 1.694581, 6.95535], [5.8702, 0.0, 9.2738], [5.8702, 1.694581, 11.59225], [4.40265, 2.541871, 0.0], [4.40265, 4.236452, 2.31845], [4.40265, 2.541871, 4.6369], [4.40265, 4.236452, 6.95535], [4.40265, 2.541871, 9.2738], [4.40265, 4.236452, 11.59225], [2.9351, 5.083742, 0.0], [2.9351, 6.778323, 2.31845], [2.9351, 5.083742, 4.6369], [2.9351, 6.778323, 6.95535], [2.9351, 5.083742, 9.2738], [2.9351, 6.778323, 11.59225], [1.46755, 7.625613, 0.0], [1.46755, 9.320194, 2.31845], [1.46755, 7.625613, 4.6369], [1.46755, 9.320194, 6.95535], [1.46755, 7.625613, 9.2738], [1.46755, 9.320194, 11.59225], [8.8053, 0.0, 0.0], [8.8053, 1.694581, 2.31845], [8.8053, 0.0, 4.6369], [8.8053, 1.694581, 6.95535], [8.8053, 0.0, 9.2738], [8.8053, 1.694581, 11.59225], [7.33775, 2.541871, 0.0], [7.33775, 4.236452, 2.31845], [7.33775, 2.541871, 4.6369], [7.33775, 4.236452, 6.95535], [7.33775, 2.541871, 9.2738], [7.33775, 4.236452, 11.59225], [5.8702, 5.083742, 0.0], [5.8702, 6.778323, 2.31845], [5.8702, 5.083742, 4.6369], [5.8702, 6.778323, 6.95535], [5.8702, 5.083742, 9.2738], [5.8702, 6.778323, 11.59225], [4.40265, 7.625613, 0.0], [4.40265, 9.320194, 2.31845], [4.40265, 7.625613, 4.6369], [4.40265, 9.320194, 6.95535], [4.40265, 7.625613, 9.2738], [4.40265, 9.320194, 11.59225]]}, "relaxed_by_dft_angstrom": {"symbols": ["Ti", "Ti", "Ti", "Ti", "Ti", "Ti", "Ti", "Ti", "Ti", "Ti", "Ti", "Ti", "Ti", "Ti", "Ti", "Ti", "Ti", "Ti", "Ti", "Ti", "Ti", "Ti", "Ti", "Ti", "Ti", "Ti", "Ti", "Ti", "Ti", "Ti", "Ti", "Ti", "Ti", "Ti", "Ti", "Ti", "Ti", "Ti", "Ti", "Ti", "Ti", "Ti", "Ti", "Ti", "Ti", "Ti", "Ti", "Ti", "Ti", "Ti", "Ti", "Ti", "Ti", "Ti", "Ti", "Ti", "Ti", "Ti", "Ti", "Ti", "Ti", "Ti", "Ti", "Ti", "Ti", "Ti", "Ti", "Ti", "Ti", "Ti", "Ti", "Ti", "Ti", "Ti", "Ti", "Ti", "Ti", "Ti", "Ti", "Ti", "Ti", "Ti", "Ti", "Ti", "Ti", "Ti", "Ti", "Ti", "Ti", "Ti", "Ti", "Ti", "Ti", "Ti", "Ti", "Ti"], "cell": [[11.7404, 0.0, 0.0], [-5.8702, 10.167485, 0.0], [0.0, 0.0, 13.9107]], "positions": [[-0.0, -0.0, -0.0], [0.0, 1.694581, 2.31845], [-0.0, -0.0, 4.6369], [0.0, 1.694581, 6.95535], [-0.0, -0.0, 9.2738], [0.0, 1.694581, 11.59225], [-1.46755, 2.541871, -0.0], [-1.46755, 4.236452, 2.31845], [-1.46755, 2.541871, 4.6369], [-1.46755, 4.236452, 6.95535], [-1.46755, 2.541871, 9.2738], [-1.46755, 4.236452, 11.59225], [-2.9351, 5.083742, -0.0], [-2.9351, 6.778323, 2.31845], [-2.9351, 5.083742, 4.6369], [-2.9351, 6.778323, 6.95535], [-2.9351, 5.083742, 9.2738], [-2.9351, 6.778323, 11.59225], [-4.40265, 7.625613, -0.0], [-4.40265, 9.320194, 2.31845], [-4.40265, 7.625613, 4.6369], [-4.40265, 9.320194, 6.95535], [-4.40265, 7.625613, 9.2738], [-4.40265, 9.320194, 11.59225], [2.9351, -0.0, -0.0], [2.9351, 1.694581, 2.31845], [2.9351, -0.0, 4.6369], [2.9351, 1.694581, 6.95535], [2.9351, -0.0, 9.2738], [2.9351, 1.694581, 11.59225], [1.46755, 2.541871, -0.0], [1.46755, 4.236452, 2.31845], [1.46755, 2.541871, 4.6369], [1.46755, 4.236452, 6.95535], [1.46755, 2.541871, 9.2738], [1.46755, 4.236452, 11.59225], [-0.0, 5.083742, -0.0], [-0.0, 6.778323, 2.31845], [-0.0, 5.083742, 4.6369], [-0.0, 6.778323, 6.95535], [-0.0, 5.083742, 9.2738], [-0.0, 6.778323, 11.59225], [-1.46755, 7.625613, -0.0], [-1.46755, 9.320194, 2.31845], [-1.46755, 7.625613, 4.6369], [-1.46755, 9.320194, 6.95535], [-1.46755, 7.625613, 9.2738], [-1.46755, 9.320194, 11.59225], [5.8702, -0.0, -0.0], [5.8702, 1.694581, 2.31845], [5.8702, -0.0, 4.6369], [5.8702, 1.694581, 6.95535], [5.8702, -0.0, 9.2738], [5.8702, 1.694581, 11.59225], [4.40265, 2.541871, -0.0], [4.40265, 4.236452, 2.31845], [4.40265, 2.541871, 4.6369], [4.40265, 4.236452, 6.95535], [4.40265, 2.541871, 9.2738], [4.40265, 4.236452, 11.59225], [2.9351, 5.083742, -0.0], [2.9351, 6.778323, 2.31845], [2.9351, 5.083742, 4.6369], [2.9351, 6.778323, 6.95535], [2.9351, 5.083742, 9.2738], [2.9351, 6.778323, 11.59225], [1.46755, 7.625613, -0.0], [1.46755, 9.320194, 2.31845], [1.46755, 7.625613, 4.6369], [1.46755, 9.320194, 6.95535], [1.46755, 7.625613, 9.2738], [1.46755, 9.320194, 11.59225], [8.8053, -0.0, -0.0], [8.8053, 1.694581, 2.31845], [8.8053, -0.0, 4.6369], [8.8053, 1.694581, 6.95535], [8.8053, -0.0, 9.2738], [8.8053, 1.694581, 11.59225], [7.33775, 2.541871, -0.0], [7.33775, 4.236452, 2.31845], [7.33775, 2.541871, 4.6369], [7.33775, 4.236452, 6.95535], [7.33775, 2.541871, 9.2738], [7.33775, 4.236452, 11.59225], [5.8702, 5.083742, -0.0], [5.8702, 6.778323, 2.31845], [5.8702, 5.083742, 4.6369], [5.8702, 6.778323, 6.95535], [5.8702, 5.083742, 9.2738], [5.8702, 6.778323, 11.59225], [4.40265, 7.625613, -0.0], [4.40265, 9.320194, 2.31845], [4.40265, 7.625613, 4.6369], [4.40265, 9.320194, 6.95535], [4.40265, 7.625613, 9.2738], [4.40265, 9.320194, 11.59225]]}}, {"cell": "grain with one Co", "site": "in place of one Ti, 12 neighbours at 2.60–3.18 Å and the next at 3.80, +1.6 µB", "energy_from_the_grain_eV": 0.0, "dft_version": "0.2.0", "k_mesh": [5, 5, 4], "energy_eV": -243046.0626247125, "stress_GPa": [[0.4784, 0.1817, -0.0], [0.1817, 0.2686, -0.0], [-0.0, -0.0, 0.4196]], "total_site_moment_bohr_magnetons": 1.7, "start_made_by": "relaxation in the learned potential PET-MAD", "start_angstrom": {"symbols": ["Co", "Ti", "Ti", "Ti", "Ti", "Ti", "Ti", "Ti", "Ti", "Ti", "Ti", "Ti", "Ti", "Ti", "Ti", "Ti", "Ti", "Ti", "Ti", "Ti", "Ti", "Ti", "Ti", "Ti", "Ti", "Ti", "Ti", "Ti", "Ti", "Ti", "Ti", "Ti", "Ti", "Ti", "Ti", "Ti", "Ti", "Ti", "Ti", "Ti", "Ti", "Ti", "Ti", "Ti", "Ti", "Ti", "Ti", "Ti", "Ti", "Ti", "Ti", "Ti", "Ti", "Ti", "Ti", "Ti", "Ti", "Ti", "Ti", "Ti", "Ti", "Ti", "Ti", "Ti", "Ti", "Ti", "Ti", "Ti", "Ti", "Ti", "Ti", "Ti", "Ti", "Ti", "Ti", "Ti", "Ti", "Ti", "Ti", "Ti", "Ti", "Ti", "Ti", "Ti", "Ti", "Ti", "Ti", "Ti", "Ti", "Ti", "Ti", "Ti", "Ti", "Ti", "Ti", "Ti"], "cell": [[11.7404, 0.0, 0.0], [-5.8702, 10.167485, 0.0], [0.0, 0.0, 13.9107]], "positions": [[0.545273, 0.318164, 0.004883], [-0.049381, 1.65043, 2.252956], [0.00529, 0.006405, 4.588954], [-0.013723, 1.69272, 6.960233], [0.00529, 0.006405, 9.331513], [-0.049381, 1.65043, 11.667511], [-1.480059, 2.513293, 0.004883], [-1.464924, 4.238539, 2.316684], [-1.464688, 2.550344, 4.633137], [-1.477914, 4.241289, 6.960233], [-1.464688, 2.550344, 9.287329], [-1.464924, 4.238539, 11.603782], [-2.952028, 5.07732, 0.004883], [-2.934881, 6.784579, 2.316684], [-2.956456, 5.074763, 4.633176], [-2.938994, 6.771955, 6.960233], [-2.956456, 5.074763, 9.287291], [-2.934881, 6.784579, 11.603782], [-4.436555, 7.634095, 0.004883], [-4.468478, 9.304531, 2.252956], [-4.396783, 7.628881, 4.633137], [-4.414025, 9.314266, 6.960233], [-4.396783, 7.628881, 9.287329], [-4.468478, 9.304531, 11.667511], [2.94847, 0.028475, 0.004883], [2.889509, 1.671609, 2.304832], [2.922437, -0.016165, 4.627146], [2.906967, 1.681689, 6.960233], [2.922437, -0.016165, 9.29332], [2.889509, 1.671609, 11.615635], [1.495993, 2.544238, 0.004883], [1.450557, 4.240063, 2.322467], [1.444317, 2.544013, 4.627146], [1.457438, 4.232651, 6.960233], [1.444317, 2.544013, 9.29332], [1.450557, 4.240063, 11.598], [-0.001493, 5.093617, 0.004883], [0.020862, 6.793718, 2.309167], [-0.012151, 5.095594, 4.641046], [0.005494, 6.784846, 6.960233], [-0.012151, 5.095594, 9.27942], [0.020862, 6.793718, 11.611299], [-1.462647, 7.624409, 0.004883], [-1.475821, 9.308699, 2.322467], [-1.466263, 7.61419, 4.641046], [-1.478799, 9.318363, 6.960233], [-1.466263, 7.61419, 9.27942], [-1.475821, 9.308699, 11.598], [5.89692, -0.014276, 0.004883], [5.833515, 1.682551, 2.320936], [5.873198, -0.007862, 4.635955], [5.845965, 1.691663, 6.960233], [5.873198, -0.007862, 9.284512], [5.833515, 1.682551, 11.599531], [4.390529, 2.538223, 0.004883], [4.370988, 4.215723, 2.320936], [4.370519, 2.526671, 4.63422], [4.385104, 4.221948, 6.960233], [4.370519, 2.526671, 9.286246], [4.370988, 4.215723, 11.599531], [2.933195, 5.119046, 0.004883], [2.959516, 6.803324, 2.313954], [2.926889, 5.095296, 4.635955], [2.940879, 6.781392, 6.960233], [2.926889, 5.095296, 9.284512], [2.959516, 6.803324, 11.606512], [1.521148, 7.659909, 0.004883], [1.498508, 9.333864, 2.313954], [1.466624, 7.62843, 4.63867], [1.470196, 9.32869, 6.960233], [1.466624, 7.62843, 9.281796], [1.498508, 9.333864, 11.606512], [8.885909, 0.075811, 0.004883], [8.783369, 1.721947, 2.33326], [8.824346, -0.005388, 4.626827], [8.792295, 1.695492, 6.960233], [8.824346, -0.005388, 9.29364], [8.783369, 1.721947, 11.587207], [7.335069, 2.525396, 0.004883], [7.317723, 4.22824, 2.314933], [7.312389, 2.534847, 4.646376], [7.327077, 4.23364, 6.960233], [7.312389, 2.534847, 9.274091], [7.317723, 4.22824, 11.605534], [5.85169, 5.094684, 0.004883], [5.880033, 6.750673, 2.33326], [5.848535, 5.070317, 4.646376], [5.861585, 6.77163, 6.960233], [5.848535, 5.070317, 9.274091], [5.880033, 6.750673, 11.587207], [4.505707, 7.662543, 0.004883], [4.470717, 9.362844, 2.255264], [4.404605, 7.649828, 4.626827], [4.401993, 9.323166, 6.960233], [4.404605, 7.649828, 9.29364], [4.470717, 9.362844, 11.665202]]}, "relaxed_by_dft_angstrom": {"symbols": ["Co", "Ti", "Ti", "Ti", "Ti", "Ti", "Ti", "Ti", "Ti", "Ti", "Ti", "Ti", "Ti", "Ti", "Ti", "Ti", "Ti", "Ti", "Ti", "Ti", "Ti", "Ti", "Ti", "Ti", "Ti", "Ti", "Ti", "Ti", "Ti", "Ti", "Ti", "Ti", "Ti", "Ti", "Ti", "Ti", "Ti", "Ti", "Ti", "Ti", "Ti", "Ti", "Ti", "Ti", "Ti", "Ti", "Ti", "Ti", "Ti", "Ti", "Ti", "Ti", "Ti", "Ti", "Ti", "Ti", "Ti", "Ti", "Ti", "Ti", "Ti", "Ti", "Ti", "Ti", "Ti", "Ti", "Ti", "Ti", "Ti", "Ti", "Ti", "Ti", "Ti", "Ti", "Ti", "Ti", "Ti", "Ti", "Ti", "Ti", "Ti", "Ti", "Ti", "Ti", "Ti", "Ti", "Ti", "Ti", "Ti", "Ti", "Ti", "Ti", "Ti", "Ti", "Ti", "Ti"], "cell": [[11.7404, 0.0, 0.0], [-5.8702, 10.167485, 0.0], [0.0, 0.0, 13.9107]], "positions": [[0.33447, 0.196457, 0.004883], [-0.028684, 1.655348, 2.270718], [-0.004329, 0.000851, 4.590468], [-0.005093, 1.692571, 6.960233], [-0.004329, 0.000851, 9.329999], [-0.028684, 1.655348, 11.649748], [-1.50902, 2.52238, 0.004883], [-1.463134, 4.239856, 2.321928], [-1.459464, 2.545761, 4.63717], [-1.472912, 4.24309, 6.960233], [-1.459464, 2.545761, 9.283296], [-1.463134, 4.239856, 11.598538], [-2.935985, 5.086582, 0.004883], [-2.932846, 6.785471, 2.321928], [-2.948049, 5.079617, 4.631826], [-2.934934, 6.775387, 6.960233], [-2.948049, 5.079617, 9.28864], [-2.932846, 6.785471, 11.598538], [-4.443167, 7.60447, 0.004883], [-4.45387, 9.319996, 2.270718], [-4.39814, 7.635697, 4.63717], [-4.409839, 9.321814, 6.960233], [-4.39814, 7.635697, 9.283296], [-4.45387, 9.319996, 11.649748], [2.927555, 0.030977, 0.004883], [2.932131, 1.696217, 2.329881], [2.921478, -0.012049, 4.625574], [2.914345, 1.685948, 6.960233], [2.921478, -0.012049, 9.294892], [2.932131, 1.696217, 11.590585], [1.487703, 2.524874, 0.004883], [1.457, 4.240496, 2.319829], [1.447402, 2.541125, 4.625574], [1.465911, 4.229121, 6.960233], [1.447402, 2.541125, 9.294892], [1.457, 4.240496, 11.600637], [-0.000244, 5.071905, 0.004883], [0.00694, 6.785681, 2.302413], [-0.0038, 5.09948, 4.641557], [0.008281, 6.786455, 6.960233], [-0.0038, 5.09948, 9.27891], [0.00694, 6.785681, 11.618053], [-1.480825, 7.636347, 0.004883], [-1.472224, 9.314062, 2.319829], [-1.458723, 7.61948, 4.641557], [-1.47762, 9.327466, 6.960233], [-1.458723, 7.61948, 9.27891], [-1.472224, 9.314062, 11.600637], [5.877412, 0.005009, 0.004883], [5.849222, 1.698871, 2.329063], [5.872991, -9.4e-05, 4.633118], [5.864874, 1.691515, 6.960233], [5.872991, -9.4e-05, 9.287348], [5.849222, 1.698871, 11.591403], [4.399212, 2.543237, 0.004883], [4.392975, 4.221165, 2.329063], [4.38522, 2.535158, 4.650571], [4.39443, 4.238398, 6.960233], [4.38522, 2.535158, 9.269896], [4.392975, 4.221165, 11.591403], [2.940143, 5.09251, 0.004883], [2.95355, 6.792609, 2.304853], [2.933513, 5.091232, 4.633118], [2.931279, 6.781245, 6.960233], [2.933513, 5.091232, 9.287348], [2.95355, 6.792609, 11.615614], [1.504302, 7.650183, 0.004883], [1.486245, 9.334056, 2.304853], [1.466939, 7.628612, 4.628327], [1.465268, 9.32045, 6.960233], [1.466939, 7.628612, 9.29214], [1.486245, 9.334056, 11.615614], [8.893584, 0.064453, 0.004883], [8.775172, 1.715976, 2.351399], [8.81335, -0.004724, 4.636678], [8.802889, 1.696288, 6.960233], [8.81335, -0.004724, 9.283789], [8.775172, 1.715976, 11.569068], [7.329195, 2.52573, 0.004883], [7.326915, 4.233547, 2.312534], [7.323539, 2.547035, 4.649093], [7.337016, 4.239379, 6.960233], [7.323539, 2.547035, 9.271374], [7.326915, 4.233547, 11.607933], [5.849042, 5.089429, 0.004883], [5.870763, 6.74656, 2.351399], [5.864665, 5.073879, 4.649093], [5.867572, 6.780407, 6.960233], [5.864665, 5.073879, 9.271374], [5.870763, 6.74656, 11.569068], [4.499709, 7.674869, 0.004883], [4.437627, 9.343739, 2.296692], [4.399682, 7.639973, 4.636678], [4.405234, 9.325037, 6.960233], [4.399682, 7.639973, 9.283789], [4.437627, 9.343739, 11.623774]]}}, {"cell": "clean Σ13(31-40) tilt boundary", "k_mesh": [4, 3, 2], "energy_eV": -280478.9120762817, "stress_GPa": [[-3.136, -0.0759, -0.1435], [-0.0759, -0.3206, -0.0244], [-0.1435, -0.0244, -0.8672]], "total_site_moment_bohr_magnetons": 0.0, "start_made_by": "relaxation in the learned potential PET-MAD", "start_angstrom": {"symbols": ["Ti", "Ti", "Ti", "Ti", "Ti", "Ti", "Ti", "Ti", "Ti", "Ti", "Ti", "Ti", "Ti", "Ti", "Ti", "Ti", "Ti", "Ti", "Ti", "Ti", "Ti", "Ti", "Ti", "Ti", "Ti", "Ti", "Ti", "Ti", "Ti", "Ti", "Ti", "Ti", "Ti", "Ti", "Ti", "Ti", "Ti", "Ti", "Ti", "Ti", "Ti", "Ti", "Ti", "Ti", "Ti", "Ti", "Ti", "Ti", "Ti", "Ti", "Ti", "Ti", "Ti", "Ti", "Ti", "Ti", "Ti", "Ti", "Ti", "Ti", "Ti", "Ti", "Ti", "Ti", "Ti", "Ti", "Ti", "Ti", "Ti", "Ti", "Ti", "Ti", "Ti", "Ti", "Ti", "Ti", "Ti", "Ti", "Ti", "Ti", "Ti", "Ti", "Ti", "Ti", "Ti", "Ti", "Ti", "Ti", "Ti", "Ti", "Ti", "Ti", "Ti", "Ti", "Ti", "Ti", "Ti", "Ti", "Ti", "Ti", "Ti", "Ti", "Ti", "Ti", "Ti", "Ti", "Ti", "Ti", "Ti", "Ti", "Ti", "Ti"], "cell": [[9.2738, 0.0, 0.0], [0.0, 10.582654, 0.0], [2.086605, -4.938572, 19.524311]], "positions": [[8.28454, 0.054344, 15.128377], [10.50137, 6.194177, 14.885966], [7.538523, 2.852863, 15.818952], [10.363365, -1.494287, 15.483573], [8.005874, 5.680644, 16.382661], [10.213457, 1.228113, 16.4364], [7.984972, -2.030272, 17.153544], [10.044853, 4.093215, 16.814181], [7.900077, 0.761094, 18.014877], [10.309619, -3.689929, 17.655989], [7.80404, 3.67524, 18.53224], [10.24223, -0.876169, 18.376243], [7.956606, -4.107916, 19.294708], [10.191912, 2.090138, 19.084585], [1.199149, 3.616692, 0.462917], [3.434455, 9.814746, 0.252795], [1.148831, 6.582999, 1.17126], [3.587021, 2.03159, 1.015263], [1.081442, 9.396759, 1.891513], [3.490984, 4.945736, 1.532626], [1.346208, 1.613615, 2.733321], [3.40609, 7.737102, 2.393959], [1.177604, 4.478717, 3.111103], [3.385187, 0.026186, 3.164842], [1.027696, 7.201117, 4.06393], [3.852539, 2.853967, 3.72855], [0.889691, -0.487348, 4.661536], [3.106521, 5.652486, 4.419126], [9.22433, 2.667513, 14.161333], [3.19349, -2.632634, 14.402546], [8.777668, 5.357126, 13.477312], [1.925109, 0.89383, 13.749151], [9.54044, -2.452385, 12.815077], [2.073404, 3.833525, 13.125368], [9.078475, 0.382243, 12.218897], [2.203842, 6.518549, 12.106542], [9.113709, 3.333952, 11.418415], [2.378839, -1.214925, 11.834881], [9.151986, 6.068601, 10.530876], [2.144233, 1.670867, 11.042547], [9.231581, -1.655996, 10.125378], [2.240914, 4.457767, 10.149531], [9.150147, 1.249063, 9.397972], [2.15948, 7.362826, 9.422124], [9.246828, 4.035963, 8.504955], [2.239075, -0.361771, 9.016626], [9.012222, 6.921755, 7.712621], [2.277352, 2.372878, 8.129088], [9.187219, -0.811719, 7.44096], [2.312587, 5.324586, 7.328606], [9.317657, 1.873305, 6.422135], [1.850622, 8.159215, 6.732426], [9.465952, 4.813, 5.798351], [2.613393, 0.349703, 6.07019], [8.197571, 8.339464, 5.144956], [2.166732, 3.039317, 5.38617], [3.64764, 0.054344, 15.128377], [5.86447, 6.194177, 14.885966], [2.901623, 2.852863, 15.818952], [5.726465, -1.494287, 15.483573], [3.368974, 5.680644, 16.382661], [5.576557, 1.228113, 16.4364], [3.348072, -2.030272, 17.153544], [5.407953, 4.093215, 16.814181], [3.263177, 0.761094, 18.014877], [5.672719, -3.689929, 17.655989], [3.16714, 3.67524, 18.53224], [5.60533, -0.876169, 18.376243], [3.319706, -4.107916, 19.294708], [5.555012, 2.090138, 19.084585], [5.836049, 3.616692, 0.462917], [8.071355, 9.814746, 0.252795], [5.785731, 6.582999, 1.17126], [8.223921, 2.03159, 1.015263], [5.718342, 9.396759, 1.891513], [8.127884, 4.945736, 1.532626], [5.983108, 1.613615, 2.733321], [8.04299, 7.737102, 2.393959], [5.814504, 4.478717, 3.111103], [8.022087, 0.026186, 3.164842], [5.664596, 7.201117, 4.06393], [8.489439, 2.853967, 3.72855], [5.526591, -0.487348, 4.661536], [7.743421, 5.652486, 4.419126], [4.58743, 2.667513, 14.161333], [7.83039, -2.632634, 14.402546], [4.140768, 5.357126, 13.477312], [6.562009, 0.89383, 13.749151], [4.90354, -2.452385, 12.815077], [6.710304, 3.833525, 13.125368], [4.441575, 0.382243, 12.218897], [6.840742, 6.518549, 12.106542], [4.476809, 3.333952, 11.418415], [7.015739, -1.214925, 11.834881], [4.515086, 6.068601, 10.530876], [6.781133, 1.670867, 11.042547], [4.594681, -1.655996, 10.125378], [6.877814, 4.457767, 10.149531], [4.513247, 1.249063, 9.397972], [6.79638, 7.362826, 9.422124], [4.609928, 4.035963, 8.504955], [6.875975, -0.361771, 9.016626], [4.375322, 6.921755, 7.712621], [6.914252, 2.372878, 8.129088], [4.550319, -0.811719, 7.44096], [6.949487, 5.324586, 7.328606], [4.680757, 1.873305, 6.422135], [6.487522, 8.159215, 6.732426], [4.829052, 4.813, 5.798351], [7.250293, 0.349703, 6.07019], [3.560671, 8.339464, 5.144956], [6.803632, 3.039317, 5.38617]]}, "relaxed_by_dft_angstrom": {"symbols": ["Ti", "Ti", "Ti", "Ti", "Ti", "Ti", "Ti", "Ti", "Ti", "Ti", "Ti", "Ti", "Ti", "Ti", "Ti", "Ti", "Ti", "Ti", "Ti", "Ti", "Ti", "Ti", "Ti", "Ti", "Ti", "Ti", "Ti", "Ti", "Ti", "Ti", "Ti", "Ti", "Ti", "Ti", "Ti", "Ti", "Ti", "Ti", "Ti", "Ti", "Ti", "Ti", "Ti", "Ti", "Ti", "Ti", "Ti", "Ti", "Ti", "Ti", "Ti", "Ti", "Ti", "Ti", "Ti", "Ti", "Ti", "Ti", "Ti", "Ti", "Ti", "Ti", "Ti", "Ti", "Ti", "Ti", "Ti", "Ti", "Ti", "Ti", "Ti", "Ti", "Ti", "Ti", "Ti", "Ti", "Ti", "Ti", "Ti", "Ti", "Ti", "Ti", "Ti", "Ti", "Ti", "Ti", "Ti", "Ti", "Ti", "Ti", "Ti", "Ti", "Ti", "Ti", "Ti", "Ti", "Ti", "Ti", "Ti", "Ti", "Ti", "Ti", "Ti", "Ti", "Ti", "Ti", "Ti", "Ti", "Ti", "Ti", "Ti", "Ti"], "cell": [[9.2738, 0.0, 0.0], [0.0, 10.582654, 0.0], [2.086605, -4.938572, 19.524311]], "positions": [[8.266245, -0.003844, 15.125327], [10.488684, 6.119645, 14.911225], [7.601742, 2.863128, 15.837667], [10.343627, -1.551484, 15.533203], [7.991599, 5.681297, 16.443662], [10.244124, 1.194685, 16.413109], [7.950306, -2.040427, 17.19225], [10.093816, 4.073308, 16.882448], [7.910004, 0.767075, 17.980974], [10.285554, -3.683872, 17.661337], [7.833141, 3.657098, 18.557568], [10.222191, -0.878294, 18.394464], [7.947344, -4.088056, 19.29952], [10.214422, 2.043683, 19.083473], [1.176639, 3.663147, 0.464029], [3.443718, 9.794886, 0.247982], [1.16887, 6.585124, 1.153038], [3.55792, 2.049732, 0.989935], [1.105507, 9.390702, 1.886165], [3.481057, 4.939755, 1.566528], [1.297245, 1.633522, 2.665054], [3.440755, 7.747257, 2.355253], [1.146937, 4.512145, 3.134393], [3.399462, 0.025533, 3.103841], [1.047434, 7.258314, 4.0143], [3.789319, 2.843702, 3.709835], [0.902377, -0.412815, 4.636277], [3.124816, 5.710673, 4.422176], [9.23041, 2.62554, 14.116963], [3.206888, -2.692462, 14.452464], [8.82481, 5.311663, 13.444288], [1.936064, 0.812288, 13.72427], [9.512648, -2.419723, 12.813399], [2.11737, 3.764682, 13.100728], [9.10428, 0.410212, 12.159538], [2.169004, 6.491472, 12.125931], [9.143169, 3.333716, 11.389454], [2.366476, -1.235673, 11.780823], [9.128286, 6.096689, 10.534258], [2.159727, 1.670412, 11.020416], [9.245279, -1.649528, 10.119512], [2.241889, 4.450624, 10.15898], [9.149172, 1.256206, 9.388523], [2.145783, 7.356358, 9.427991], [9.231334, 4.036418, 8.527087], [2.262776, -0.389859, 9.013244], [9.024585, 6.942502, 7.76668], [2.247892, 2.373114, 8.158049], [9.222057, -0.784643, 7.421572], [2.286781, 5.296618, 7.387965], [9.273691, 1.942148, 6.446775], [1.878413, 8.126553, 6.734103], [9.454997, 4.894541, 5.823233], [2.566251, 0.395167, 6.103214], [8.184173, 8.399292, 5.095038], [2.160651, 3.08129, 5.43054], [3.629345, -0.003844, 15.125327], [5.851784, 6.119645, 14.911225], [2.964842, 2.863128, 15.837667], [5.706727, -1.551484, 15.533203], [3.354699, 5.681297, 16.443662], [5.607224, 1.194685, 16.413109], [3.313406, -2.040427, 17.19225], [5.456916, 4.073308, 16.882448], [3.273104, 0.767075, 17.980974], [5.648654, -3.683872, 17.661337], [3.196241, 3.657098, 18.557568], [5.585291, -0.878294, 18.394464], [3.310444, -4.088056, 19.29952], [5.577522, 2.043683, 19.083473], [5.813539, 3.663147, 0.464029], [8.080618, 9.794886, 0.247982], [5.80577, 6.585124, 1.153038], [8.19482, 2.049732, 0.989935], [5.742407, 9.390702, 1.886165], [8.117957, 4.939755, 1.566528], [5.934145, 1.633522, 2.665054], [8.077655, 7.747257, 2.355253], [5.783837, 4.512145, 3.134393], [8.036362, 0.025533, 3.103841], [5.684334, 7.258314, 4.0143], [8.426219, 2.843702, 3.709835], [5.539277, -0.412815, 4.636277], [7.761716, 5.710673, 4.422176], [4.59351, 2.62554, 14.116963], [7.843788, -2.692462, 14.452464], [4.18791, 5.311663, 13.444288], [6.572964, 0.812288, 13.72427], [4.875748, -2.419723, 12.813399], [6.75427, 3.764682, 13.100728], [4.46738, 0.410212, 12.159538], [6.805904, 6.491472, 12.125931], [4.506269, 3.333716, 11.389454], [7.003376, -1.235673, 11.780823], [4.491386, 6.096689, 10.534258], [6.796627, 1.670412, 11.020416], [4.608379, -1.649528, 10.119512], [6.878789, 4.450624, 10.15898], [4.512272, 1.256206, 9.388523], [6.782683, 7.356358, 9.427991], [4.594434, 4.036418, 8.527087], [6.899676, -0.389859, 9.013244], [4.387685, 6.942502, 7.76668], [6.884792, 2.373114, 8.158049], [4.585157, -0.784643, 7.421572], [6.923681, 5.296618, 7.387965], [4.636791, 1.942148, 6.446775], [6.515313, 8.126553, 6.734103], [4.818097, 4.894541, 5.823233], [7.203151, 0.395167, 6.103214], [3.547273, 8.399292, 5.095038], [6.797551, 3.08129, 5.43054]]}}, {"cell": "Σ13(31-40) tilt boundary with one Co", "site": "in place of one Ti, 1.0 Å from site 7, 8 neighbours at 2.31–2.81 Å and the next at 3.06, +0.6 µB", "energy_from_the_grain_eV": -1.037, "dft_version": "0.2.0", "k_mesh": [4, 3, 2], "energy_eV": -283106.74092459795, "stress_GPa": [[-2.2968, -0.1548, -1.0436], [-0.1548, -0.5643, -0.5153], [-1.0436, -0.5153, -0.3232]], "total_site_moment_bohr_magnetons": 0.04, "start_made_by": "relaxation in the learned potential PET-MAD", "start_angstrom": {"symbols": ["Ti", "Ti", "Ti", "Ti", "Ti", "Ti", "Ti", "Ti", "Ti", "Ti", "Ti", "Ti", "Ti", "Ti", "Ti", "Ti", "Ti", "Ti", "Ti", "Ti", "Ti", "Ti", "Ti", "Ti", "Ti", "Ti", "Ti", "Ti", "Co", "Ti", "Ti", "Ti", "Ti", "Ti", "Ti", "Ti", "Ti", "Ti", "Ti", "Ti", "Ti", "Ti", "Ti", "Ti", "Ti", "Ti", "Ti", "Ti", "Ti", "Ti", "Ti", "Ti", "Ti", "Ti", "Ti", "Ti", "Ti", "Ti", "Ti", "Ti", "Ti", "Ti", "Ti", "Ti", "Ti", "Ti", "Ti", "Ti", "Ti", "Ti", "Ti", "Ti", "Ti", "Ti", "Ti", "Ti", "Ti", "Ti", "Ti", "Ti", "Ti", "Ti", "Ti", "Ti", "Ti", "Ti", "Ti", "Ti", "Ti", "Ti", "Ti", "Ti", "Ti", "Ti", "Ti", "Ti", "Ti", "Ti", "Ti", "Ti", "Ti", "Ti", "Ti", "Ti", "Ti", "Ti", "Ti", "Ti", "Ti", "Ti", "Ti", "Ti"], "cell": [[9.2738, 0.0, 0.0], [0.0, 10.582654, 0.0], [2.086605, -4.938572, 19.524311]], "positions": [[8.259859, 0.047954, 15.110517], [10.426848, 6.151522, 15.020357], [8.302273, 3.067094, 15.699248], [10.273431, -1.544301, 15.600585], [8.107081, 5.838089, 16.60754], [10.555571, 1.422153, 16.14536], [7.981363, -1.95255, 17.214955], [10.485386, 4.210695, 17.04367], [8.124588, 0.968903, 17.813533], [10.373464, -3.515761, 17.766097], [8.083512, 3.758414, 18.60529], [10.332347, -0.670605, 18.316532], [8.049457, -3.983854, 19.381966], [10.39542, 2.136344, 19.038708], [1.267854, 3.810177, 0.411796], [3.60291, 9.889742, 0.291034], [1.290642, 6.656039, 1.11173], [3.636904, 2.198999, 1.006817], [1.210977, 9.452047, 1.938949], [3.56922, 5.041619, 1.582912], [1.342264, 1.721773, 2.680505], [3.528384, 7.813652, 2.339312], [1.204157, 4.585786, 3.113313], [3.456689, 0.12367, 3.116098], [1.082254, 7.322718, 4.007811], [3.832854, 2.927332, 3.73502], [0.920355, -0.332247, 4.664589], [3.131799, 5.781991, 4.46034], [8.650371, 2.06214, 13.523567], [3.069233, -2.732257, 14.427008], [8.651016, 5.199346, 13.554057], [1.581228, 0.500712, 13.614934], [9.409504, -2.555721, 12.833369], [1.52835, 3.461216, 13.78318], [8.880195, 0.196814, 12.003867], [1.974449, 6.165091, 12.277987], [8.933858, 3.253966, 11.510047], [2.212359, -1.550815, 11.697669], [9.008055, 6.049446, 10.59795], [2.005561, 1.526849, 11.154321], [9.135004, -1.749377, 10.030482], [2.136041, 4.258687, 10.34064], [9.059422, 1.297568, 9.398296], [2.055893, 7.188804, 9.458679], [9.214688, 4.041357, 8.556585], [2.18639, -0.446688, 9.063007], [8.980261, 6.950739, 7.769741], [2.201988, 2.332855, 8.228444], [9.198221, -0.730335, 7.398987], [2.272253, 5.271741, 7.42992], [9.26255, 2.019533, 6.487794], [1.888313, 8.141328, 6.786343], [9.496384, 4.961494, 5.813461], [2.5632, 0.445756, 6.129615], [8.186073, 8.471975, 5.07299], [2.176605, 3.13683, 5.460372], [3.609171, -0.046794, 15.085151], [5.838054, 6.073102, 14.979544], [3.643361, 3.145213, 15.768973], [5.629597, -1.601703, 15.54722], [3.474068, 5.839299, 16.603205], [5.868848, 1.324426, 16.206361], [3.358355, -1.968415, 17.223854], [5.870076, 4.190828, 17.012863], [3.469786, 0.935865, 17.856211], [5.742137, -3.546773, 17.749235], [3.459305, 3.751435, 18.606177], [5.702422, -0.684723, 18.320905], [3.412973, -3.989416, 19.381976], [5.758122, 2.113399, 19.035536], [5.905773, 3.825426, 0.405805], [8.239482, 9.894497, 0.295188], [5.92894, 6.65158, 1.102941], [8.27014, 2.206506, 1.015385], [5.847253, 9.454323, 1.937231], [8.210518, 5.046211, 1.572317], [5.978239, 1.722273, 2.684073], [8.161587, 7.815075, 2.343324], [5.850829, 4.582435, 3.103939], [8.095724, 0.124237, 3.11344], [5.716916, 7.314759, 4.0088], [8.478966, 2.925186, 3.746607], [5.562714, -0.335688, 4.662118], [7.780749, 5.773086, 4.447226], [3.880731, 2.131497, 13.300739], [7.727366, -2.708423, 14.439334], [4.008715, 5.039772, 13.546879], [6.27947, 0.539276, 13.650212], [4.782803, -2.647226, 12.826071], [6.428769, 3.448164, 13.545403], [4.30683, 0.007967, 12.06074], [6.612707, 6.122939, 12.231248], [4.606546, 3.465378, 11.230681], [6.852293, -1.520632, 11.703442], [4.329751, 6.067967, 10.521436], [6.657834, 1.5403, 11.129882], [4.492003, -1.76076, 10.015962], [6.846676, 4.40272, 10.117388], [4.408989, 1.258011, 9.434193], [6.70339, 7.24267, 9.451023], [4.537887, 4.103619, 8.507304], [6.829701, -0.430615, 9.073705], [4.347131, 6.981741, 7.73023], [6.792756, 2.333887, 8.235867], [4.572335, -0.70216, 7.40515], [6.919987, 5.26213, 7.376535], [4.627605, 2.006705, 6.456766], [6.536035, 8.161859, 6.771057], [4.843981, 4.958163, 5.795067], [7.214637, 0.44079, 6.12479], [3.545325, 8.484678, 5.068377], [6.806827, 3.12197, 5.444264]]}, "relaxed_by_dft_angstrom": {"symbols": ["Ti", "Ti", "Ti", "Ti", "Ti", "Ti", "Ti", "Ti", "Ti", "Ti", "Ti", "Ti", "Ti", "Ti", "Ti", "Ti", "Ti", "Ti", "Ti", "Ti", "Ti", "Ti", "Ti", "Ti", "Ti", "Ti", "Ti", "Ti", "Co", "Ti", "Ti", "Ti", "Ti", "Ti", "Ti", "Ti", "Ti", "Ti", "Ti", "Ti", "Ti", "Ti", "Ti", "Ti", "Ti", "Ti", "Ti", "Ti", "Ti", "Ti", "Ti", "Ti", "Ti", "Ti", "Ti", "Ti", "Ti", "Ti", "Ti", "Ti", "Ti", "Ti", "Ti", "Ti", "Ti", "Ti", "Ti", "Ti", "Ti", "Ti", "Ti", "Ti", "Ti", "Ti", "Ti", "Ti", "Ti", "Ti", "Ti", "Ti", "Ti", "Ti", "Ti", "Ti", "Ti", "Ti", "Ti", "Ti", "Ti", "Ti", "Ti", "Ti", "Ti", "Ti", "Ti", "Ti", "Ti", "Ti", "Ti", "Ti", "Ti", "Ti", "Ti", "Ti", "Ti", "Ti", "Ti", "Ti", "Ti", "Ti", "Ti", "Ti"], "cell": [[9.2738, 0.0, 0.0], [0.0, 10.582654, 0.0], [2.086605, -4.938572, 19.524311]], "positions": [[8.23109, 0.055683, 15.132525], [10.474914, 6.234745, 15.001949], [8.197851, 2.981972, 15.67991], [10.312824, -1.497604, 15.587922], [8.155695, 5.810218, 16.523663], [10.543846, 1.419983, 16.165638], [8.058018, -1.976328, 17.19641], [10.429578, 4.202161, 16.950471], [8.150419, 0.934156, 17.835072], [10.425858, -3.556131, 17.758401], [8.076885, 3.768736, 18.580642], [10.38668, -0.722954, 18.335834], [8.089951, -4.001323, 19.369025], [10.411594, 2.152141, 19.037485], [1.331646, 3.780936, 0.430976], [3.618415, 9.887588, 0.294709], [1.337115, 6.667605, 1.111676], [3.689873, 2.181963, 1.023835], [1.250032, 9.453663, 1.937782], [3.626917, 5.043836, 1.582844], [1.386634, 1.71694, 2.696246], [3.588358, 7.803252, 2.331968], [1.25872, 4.5882, 3.103815], [3.492324, 0.105378, 3.126687], [1.12601, 7.315153, 3.975211], [3.872697, 2.924533, 3.748364], [0.926706, -0.338758, 4.682287], [3.098936, 5.765562, 4.528148], [8.612688, 2.168895, 13.55266], [3.108715, -2.6756, 14.421307], [8.606888, 5.227279, 13.578822], [1.534115, 0.591506, 13.650072], [9.399697, -2.556589, 12.834258], [1.473782, 3.539264, 13.757456], [8.852884, 0.165398, 12.064067], [2.013787, 6.26175, 12.23726], [8.825488, 3.231294, 11.506189], [2.189307, -1.48557, 11.731868], [9.010979, 6.03792, 10.587057], [1.897618, 1.506113, 11.191017], [9.093751, -1.74914, 10.034491], [2.079361, 4.227756, 10.417068], [8.994536, 1.260431, 9.398134], [2.05621, 7.220467, 9.452535], [9.175954, 4.005693, 8.551453], [2.11403, -0.450648, 9.05462], [8.971651, 6.912771, 7.748774], [2.175741, 2.316368, 8.238899], [9.138796, -0.762787, 7.419617], [2.229387, 5.250182, 7.478584], [9.266032, 1.991413, 6.498527], [1.875268, 8.129257, 6.771506], [9.537095, 4.949875, 5.782235], [2.567801, 0.43689, 6.120978], [8.203033, 8.458324, 5.059036], [2.196827, 3.129658, 5.487956], [3.60296, 0.003227, 15.098177], [5.838228, 6.167638, 14.968288], [3.556411, 3.11922, 15.737721], [5.675797, -1.561637, 15.538555], [3.518603, 5.798959, 16.571695], [5.82883, 1.309938, 16.25904], [3.433313, -1.977514, 17.200976], [5.833833, 4.197184, 16.942224], [3.46763, 0.917055, 17.876001], [5.795144, -3.577158, 17.749342], [3.451931, 3.761006, 18.563793], [5.753365, -0.720075, 18.338136], [3.454718, -3.985469, 19.382451], [5.777096, 2.122863, 19.0264], [5.967089, 3.788899, 0.423037], [8.268255, 9.893809, 0.289823], [5.974064, 6.653372, 1.103375], [8.318845, 2.184393, 1.028018], [5.891485, 9.459343, 1.926164], [8.273115, 5.045235, 1.559472], [6.02155, 1.717915, 2.703148], [8.215747, 7.802109, 2.337247], [5.907627, 4.592073, 3.088373], [8.12966, 0.110513, 3.124359], [5.752094, 7.306967, 3.986416], [8.518073, 2.917951, 3.752551], [5.561031, -0.339567, 4.686486], [7.77197, 5.763832, 4.480705], [3.816393, 2.14575, 13.305257], [7.732482, -2.640435, 14.395182], [3.941318, 5.063603, 13.556823], [6.260725, 0.639704, 13.705922], [4.744548, -2.671412, 12.799707], [6.349488, 3.564227, 13.564392], [4.316378, -0.019409, 12.125186], [6.641714, 6.202609, 12.200471], [4.599794, 3.448349, 11.214754], [6.842234, -1.499425, 11.724558], [4.339666, 6.021439, 10.492748], [6.579553, 1.487185, 11.134974], [4.442337, -1.772395, 10.024835], [6.810312, 4.467853, 10.07398], [4.325079, 1.215589, 9.475735], [6.699004, 7.279924, 9.421493], [4.4924, 4.086666, 8.497334], [6.750986, -0.429469, 9.05741], [4.33672, 6.949987, 7.694962], [6.749585, 2.3278, 8.266341], [4.498101, -0.732535, 7.4279], [6.895222, 5.249943, 7.359795], [4.628396, 1.976577, 6.481175], [6.514776, 8.155675, 6.751162], [4.886724, 4.949143, 5.748675], [7.227454, 0.428988, 6.118897], [3.556343, 8.473045, 5.061839], [6.821307, 3.103953, 5.457824]]}}, {"cell": "Σ13(31-40) tilt boundary with one Co", "site": "in place of one Ti, 1.0 Å from site 2, 3 neighbours at 2.26–2.32 Å and the next at 2.58", "energy_from_the_grain_eV": -0.793, "dft_version": "0.2.0", "k_mesh": [4, 3, 2], "energy_eV": -283106.5062426589, "stress_GPa": [[-2.619, -0.2417, 0.2592], [-0.2417, -0.1424, -0.2761], [0.2592, -0.2761, -0.5628]], "total_site_moment_bohr_magnetons": -0.68, "start_made_by": "relaxation in the learned potential PET-MAD", "start_angstrom": {"symbols": ["Ti", "Ti", "Ti", "Ti", "Ti", "Ti", "Ti", "Ti", "Ti", "Ti", "Ti", "Ti", "Ti", "Ti", "Ti", "Ti", "Ti", "Ti", "Ti", "Ti", "Ti", "Ti", "Ti", "Ti", "Ti", "Ti", "Ti", "Co", "Ti", "Ti", "Ti", "Ti", "Ti", "Ti", "Ti", "Ti", "Ti", "Ti", "Ti", "Ti", "Ti", "Ti", "Ti", "Ti", "Ti", "Ti", "Ti", "Ti", "Ti", "Ti", "Ti", "Ti", "Ti", "Ti", "Ti", "Ti", "Ti", "Ti", "Ti", "Ti", "Ti", "Ti", "Ti", "Ti", "Ti", "Ti", "Ti", "Ti", "Ti", "Ti", "Ti", "Ti", "Ti", "Ti", "Ti", "Ti", "Ti", "Ti", "Ti", "Ti", "Ti", "Ti", "Ti", "Ti", "Ti", "Ti", "Ti", "Ti", "Ti", "Ti", "Ti", "Ti", "Ti", "Ti", "Ti", "Ti", "Ti", "Ti", "Ti", "Ti", "Ti", "Ti", "Ti", "Ti", "Ti", "Ti", "Ti", "Ti", "Ti", "Ti", "Ti", "Ti"], "cell": [[9.2738, 0.0, 0.0], [0.0, 10.582654, 0.0], [2.086605, -4.938572, 19.524311]], "positions": [[8.256879, -0.010737, 15.155308], [10.482236, 6.097307, 14.933941], [7.598248, 2.849672, 15.85355], [10.343128, -1.55719, 15.543052], [7.996085, 5.659581, 16.466395], [10.260077, 1.17373, 16.461832], [7.977481, -2.042911, 17.199313], [10.108066, 4.045746, 16.916625], [7.933595, 0.760901, 18.043307], [10.30053, -3.694705, 17.675158], [7.875635, 3.632807, 18.585686], [10.2624, -0.900543, 18.430093], [7.982985, -4.089126, 19.294414], [10.267177, 2.012576, 19.158453], [1.21016, 3.652313, 0.531053], [3.489816, 9.822541, 0.205664], [1.261335, 6.54591, 1.255342], [3.579355, 2.032096, 0.971906], [1.14775, 9.442799, 1.89016], [3.570086, 4.928479, 1.405886], [1.300647, 1.639521, 2.740154], [3.525241, 7.870154, 2.285008], [1.348872, 4.525066, 3.23826], [3.431922, 0.072485, 3.085898], [1.388941, 6.922552, 4.339679], [3.7586, 2.861453, 3.625214], [0.99061, -0.581536, 4.605244], [3.588505, 5.946925, 3.478212], [9.226969, 2.61132, 14.143405], [3.20434, -2.709748, 14.479523], [8.816116, 5.300818, 13.468249], [1.931707, 0.798022, 13.751399], [9.501544, -2.425138, 12.82302], [2.103765, 3.73502, 13.115142], [9.085137, 0.407876, 12.185159], [2.144828, 6.467083, 12.175036], [9.09094, 3.338479, 11.400338], [2.352686, -1.240807, 11.802538], [9.09633, 6.090742, 10.569719], [2.126399, 1.66188, 11.038849], [9.207919, -1.630492, 10.133146], [2.194797, 4.411881, 10.178802], [9.11526, 1.239141, 9.401246], [2.080343, 7.386249, 9.506882], [9.100814, 4.062944, 8.591954], [2.244369, -0.36172, 9.022284], [8.951694, 6.914904, 7.738738], [2.161235, 2.40767, 8.137103], [9.19891, -0.806828, 7.449684], [2.110265, 5.336173, 7.563091], [9.267198, 1.823007, 6.382462], [1.919671, 8.17132, 6.840264], [9.296176, 4.714382, 5.975029], [2.588492, 0.416931, 6.092266], [8.270848, 8.358264, 5.117932], [2.113179, 3.065628, 5.441028], [3.632972, -0.014292, 15.138656], [5.849626, 6.093705, 14.907863], [2.97411, 2.837259, 15.86799], [5.7066, -1.567218, 15.529218], [3.355917, 5.660694, 16.469374], [5.620964, 1.170867, 16.419196], [3.318953, -2.045547, 17.208074], [5.460674, 4.059381, 16.891597], [3.315005, 0.748326, 18.04688], [5.669918, -3.681298, 17.630388], [3.227028, 3.626136, 18.615039], [5.616666, -0.93805, 18.368759], [3.337688, -4.086341, 19.29119], [5.611748, 2.07251, 19.060097], [5.885644, 3.648108, 0.483132], [8.129044, 9.778824, 0.260235], [5.858556, 6.608424, 1.22299], [8.222628, 1.993309, 1.026069], [5.83008, 9.428006, 1.882895], [8.194991, 4.915989, 1.617085], [5.953249, 1.677403, 2.715661], [8.237692, 7.752533, 2.437495], [5.829962, 4.533548, 3.170631], [8.050413, 0.012084, 3.181114], [5.794059, 7.374417, 3.975768], [8.418442, 2.872209, 3.713106], [5.498561, -0.359584, 4.652903], [7.878673, 5.750628, 4.404627], [4.588264, 2.614748, 14.127508], [7.837803, -2.708766, 14.466906], [4.174014, 5.297667, 13.459871], [6.565729, 0.80894, 13.729346], [4.852277, -2.419707, 12.814078], [6.742164, 3.753245, 13.106007], [4.454482, 0.421198, 12.139288], [6.778389, 6.468038, 12.126783], [4.482483, 3.331209, 11.382954], [6.990156, -1.253893, 11.802038], [4.432169, 6.114262, 10.552305], [6.773847, 1.667399, 11.012799], [4.57844, -1.633799, 10.119162], [6.783039, 4.476749, 10.112521], [4.472928, 1.340898, 9.354088], [6.748749, 7.326804, 9.420927], [4.500609, 4.096625, 8.390072], [6.866393, -0.393014, 9.034462], [4.344811, 6.997348, 7.890688], [6.843952, 2.368107, 8.134565], [4.608381, -0.674923, 7.399549], [6.705494, 5.35655, 7.215593], [4.583414, 2.106514, 6.386569], [6.4552, 8.172229, 6.721119], [4.267375, 5.255917, 5.562689], [7.141183, 0.422423, 6.119529], [3.575152, 8.408942, 5.101483], [6.743498, 3.177877, 5.467113]]}, "relaxed_by_dft_angstrom": {"symbols": ["Ti", "Ti", "Ti", "Ti", "Ti", "Ti", "Ti", "Ti", "Ti", "Ti", "Ti", "Ti", "Ti", "Ti", "Ti", "Ti", "Ti", "Ti", "Ti", "Ti", "Ti", "Ti", "Ti", "Ti", "Ti", "Ti", "Ti", "Co", "Ti", "Ti", "Ti", "Ti", "Ti", "Ti", "Ti", "Ti", "Ti", "Ti", "Ti", "Ti", "Ti", "Ti", "Ti", "Ti", "Ti", "Ti", "Ti", "Ti", "Ti", "Ti", "Ti", "Ti", "Ti", "Ti", "Ti", "Ti", "Ti", "Ti", "Ti", "Ti", "Ti", "Ti", "Ti", "Ti", "Ti", "Ti", "Ti", "Ti", "Ti", "Ti", "Ti", "Ti", "Ti", "Ti", "Ti", "Ti", "Ti", "Ti", "Ti", "Ti", "Ti", "Ti", "Ti", "Ti", "Ti", "Ti", "Ti", "Ti", "Ti", "Ti", "Ti", "Ti", "Ti", "Ti", "Ti", "Ti", "Ti", "Ti", "Ti", "Ti", "Ti", "Ti", "Ti", "Ti", "Ti", "Ti", "Ti", "Ti", "Ti", "Ti", "Ti", "Ti"], "cell": [[9.2738, 0.0, 0.0], [0.0, 10.582654, 0.0], [2.086605, -4.938572, 19.524311]], "positions": [[8.257376, -0.00344, 15.15752], [10.496872, 6.099103, 14.941439], [7.61246, 2.852552, 15.858019], [10.34804, -1.559902, 15.524324], [8.012001, 5.659793, 16.454362], [10.271312, 1.185736, 16.452409], [7.992745, -2.039851, 17.189668], [10.123068, 4.051181, 16.916045], [7.960039, 0.761222, 18.039366], [10.319718, -3.694655, 17.671447], [7.886825, 3.645576, 18.584497], [10.282675, -0.900854, 18.404333], [7.993442, -4.099858, 19.297242], [10.271825, 2.022668, 19.151994], [1.223488, 3.626721, 0.515715], [3.486678, 9.81476, 0.230764], [1.25394, 6.526408, 1.224921], [3.602883, 2.038727, 0.976964], [1.136376, 9.412099, 1.940354], [3.57984, 4.914442, 1.456167], [1.318575, 1.620709, 2.70378], [3.496667, 7.836021, 2.309261], [1.326752, 4.495283, 3.22429], [3.444976, 0.051832, 3.089588], [1.365253, 6.932682, 4.341112], [3.799664, 2.86807, 3.673508], [0.993203, -0.543579, 4.628813], [3.593256, 5.8928, 3.562466], [9.231429, 2.620728, 14.144179], [3.204701, -2.701391, 14.477612], [8.814423, 5.310412, 13.468644], [1.930858, 0.81628, 13.740539], [9.468891, -2.417932, 12.813149], [2.097142, 3.754981, 13.111147], [9.069382, 0.419291, 12.177113], [2.120003, 6.488146, 12.175315], [9.067326, 3.353753, 11.398694], [2.328743, -1.226711, 11.8022], [9.066028, 6.098469, 10.568261], [2.102138, 1.685558, 11.038517], [9.182525, -1.628072, 10.124698], [2.18634, 4.443143, 10.185399], [9.094112, 1.257076, 9.396133], [2.0624, 7.375398, 9.504785], [9.115653, 4.076011, 8.571214], [2.208993, -0.351732, 9.033304], [8.936245, 6.932902, 7.744145], [2.170789, 2.42547, 8.131007], [9.16768, -0.796643, 7.446528], [2.133823, 5.356799, 7.492434], [9.257099, 1.839759, 6.4092], [1.907012, 8.195126, 6.86588], [9.293948, 4.735707, 5.949258], [2.587193, 0.407933, 6.089084], [8.304132, 8.353151, 5.122871], [2.097741, 3.060835, 5.429306], [3.623217, -0.009119, 15.159443], [5.854603, 6.101054, 14.920335], [2.977538, 2.8498, 15.862666], [5.710376, -1.565515, 15.51463], [3.371495, 5.657357, 16.48001], [5.638042, 1.183325, 16.418536], [3.337298, -2.057634, 17.1998], [5.476284, 4.058176, 16.898776], [3.323945, 0.75686, 18.037014], [5.692927, -3.68446, 17.640831], [3.240934, 3.624464, 18.614587], [5.624211, -0.917279, 18.356638], [3.35184, -4.092226, 19.304596], [5.636247, 2.057315, 19.070363], [5.889959, 3.645722, 0.459515], [8.141622, 9.783461, 0.269934], [5.868142, 6.598803, 1.237936], [8.229875, 2.00796, 1.010411], [5.817649, 9.409984, 1.877141], [8.199999, 4.906552, 1.591166], [5.959036, 1.646785, 2.687416], [8.228975, 7.727536, 2.438903], [5.88867, 4.486193, 3.161044], [8.054136, 0.013959, 3.183921], [5.789389, 7.345444, 4.008824], [8.435867, 2.85327, 3.703263], [5.496294, -0.371351, 4.660454], [7.877475, 5.727948, 4.392386], [4.590275, 2.624206, 14.134791], [7.836567, -2.699971, 14.463711], [4.176082, 5.307361, 13.456337], [6.563623, 0.826468, 13.717859], [4.829746, -2.408862, 12.807617], [6.736046, 3.769271, 13.110572], [4.434326, 0.431744, 12.141914], [6.760243, 6.481368, 12.135548], [4.468391, 3.338895, 11.391269], [6.966633, -1.2354, 11.791377], [4.419876, 6.12569, 10.570183], [6.753677, 1.677732, 11.00642], [4.548892, -1.617407, 10.115835], [6.76694, 4.492514, 10.105009], [4.448737, 1.335697, 9.36792], [6.728117, 7.357535, 9.437803], [4.502076, 4.113604, 8.412102], [6.836392, -0.376895, 9.021318], [4.335586, 6.976526, 7.872684], [6.843576, 2.389728, 8.122337], [4.552341, -0.694538, 7.42096], [6.742304, 5.343128, 7.206928], [4.591945, 2.094784, 6.39487], [6.42773, 8.182835, 6.717531], [4.341802, 5.194042, 5.57591], [7.177261, 0.398891, 6.090265], [3.607149, 8.3474, 5.14526], [6.729471, 3.113067, 5.411287]]}}, {"cell": "Σ13(31-40) tilt boundary with one Co", "site": "in place of one Ti, 0.9 Å from site 4, 9 neighbours at 2.26–3.02 Å and the next at 3.32", "energy_from_the_grain_eV": -0.733, "dft_version": "0.2.0", "k_mesh": [4, 3, 2], "energy_eV": -283106.433993573, "stress_GPa": [[-2.5533, -0.0424, -0.6049], [-0.0424, -0.4086, -0.0233], [-0.6049, -0.0233, -0.2626]], "total_site_moment_bohr_magnetons": 0.01, "start_made_by": "relaxation in the learned potential PET-MAD", "start_angstrom": {"symbols": ["Ti", "Ti", "Ti", "Ti", "Ti", "Ti", "Ti", "Ti", "Ti", "Ti", "Ti", "Ti", "Ti", "Ti", "Ti", "Ti", "Ti", "Ti", "Ti", "Ti", "Ti", "Ti", "Ti", "Ti", "Ti", "Ti", "Ti", "Ti", "Ti", "Ti", "Ti", "Ti", "Ti", "Ti", "Ti", "Ti", "Ti", "Ti", "Ti", "Ti", "Ti", "Ti", "Ti", "Ti", "Ti", "Ti", "Ti", "Ti", "Ti", "Ti", "Ti", "Ti", "Ti", "Ti", "Ti", "Ti", "Ti", "Ti", "Ti", "Ti", "Ti", "Ti", "Ti", "Ti", "Ti", "Ti", "Ti", "Ti", "Ti", "Ti", "Ti", "Ti", "Ti", "Ti", "Ti", "Ti", "Ti", "Ti", "Ti", "Ti", "Ti", "Co", "Ti", "Ti", "Ti", "Ti", "Ti", "Ti", "Ti", "Ti", "Ti", "Ti", "Ti", "Ti", "Ti", "Ti", "Ti", "Ti", "Ti", "Ti", "Ti", "Ti", "Ti", "Ti", "Ti", "Ti", "Ti", "Ti", "Ti", "Ti", "Ti", "Ti"], "cell": [[9.2738, 0.0, 0.0], [0.0, 10.582654, 0.0], [2.086605, -4.938572, 19.524311]], "positions": [[8.276217, -0.029355, 15.130989], [10.485383, 6.078398, 14.903233], [7.587199, 2.827691, 15.847024], [10.342716, -1.577609, 15.541473], [7.96215, 5.655032, 16.450827], [10.230816, 1.165506, 16.431998], [7.917297, -2.032979, 17.230764], [10.07731, 4.041563, 16.880636], [7.877109, 0.746706, 18.036739], [10.244021, -3.724135, 17.623955], [7.798251, 3.632579, 18.556012], [10.182093, -0.902152, 18.390528], [7.857697, -4.071379, 19.29375], [10.173498, 2.063864, 19.101579], [1.085317, 3.675143, 0.590203], [3.420408, 9.776343, 0.235138], [1.120496, 6.596423, 1.242272], [3.395105, 2.029396, 1.057079], [1.055218, 9.562786, 1.883657], [3.384222, 4.966804, 1.630585], [0.941432, 1.736958, 3.171843], [3.39781, 7.828403, 2.392272], [0.939875, 4.430415, 3.303478], [3.341412, 0.084736, 3.072994], [1.065922, 7.178639, 4.090157], [3.640073, 2.851478, 3.680948], [0.957339, -0.600164, 4.602923], [3.182623, 5.74682, 4.414434], [9.224937, 2.599144, 14.127099], [3.225271, -2.727052, 14.498061], [8.823799, 5.288207, 13.456047], [1.939276, 0.787152, 13.737898], [9.509354, -2.432114, 12.820574], [2.125977, 3.723183, 13.115989], [9.118346, 0.412383, 12.153475], [2.186386, 6.461942, 12.149877], [9.177668, 3.324095, 11.386732], [2.391872, -1.264446, 11.810971], [9.162372, 6.082183, 10.541716], [2.20311, 1.649486, 11.011646], [9.276057, -1.640218, 10.141854], [2.286146, 4.44625, 10.190231], [9.177168, 1.279419, 9.365196], [2.18705, 7.371667, 9.466152], [9.340492, 4.031292, 8.506913], [2.316012, -0.381432, 9.04446], [9.064865, 6.96723, 7.802939], [2.338041, 2.297226, 8.185416], [9.277749, -0.770209, 7.457111], [2.355287, 5.426939, 7.408554], [9.465732, 1.878838, 6.388182], [1.924296, 8.168219, 6.764937], [9.497463, 4.940211, 5.911984], [2.622003, 0.507558, 6.025848], [8.226519, 8.385109, 5.14343], [2.39079, 3.30693, 5.696994], [3.632494, -0.023935, 15.145009], [5.851463, 6.079373, 14.897037], [2.966223, 2.826257, 15.864031], [5.697511, -1.571166, 15.573056], [3.338159, 5.658998, 16.454932], [5.581051, 1.159149, 16.459799], [3.272939, -2.040625, 17.259641], [5.440086, 4.054489, 16.905415], [3.226527, 0.747585, 18.065657], [5.606507, -3.675253, 17.643014], [3.167243, 3.641482, 18.606026], [5.528187, -0.914484, 18.473514], [3.278099, -4.10829, 19.279712], [5.526551, 2.023814, 19.119998], [5.758564, 3.654378, 0.531678], [8.026632, 9.79014, 0.224378], [5.745274, 6.61849, 1.201209], [8.11732, 1.9835, 0.884362], [5.714578, 9.418299, 1.892785], [8.038932, 5.010073, 1.506678], [5.807031, 1.640765, 2.601216], [8.084719, 7.849642, 2.391965], [5.699368, 4.551253, 3.179952], [7.995825, 0.091928, 3.145868], [5.715527, 7.288642, 4.031307], [7.97848, 3.099031, 2.843311], [5.577962, -0.384826, 4.603427], [7.804637, 5.783956, 4.366611], [4.600475, 2.597514, 14.132743], [7.845711, -2.724595, 14.486448], [4.186662, 5.28623, 13.454887], [6.56515, 0.782088, 13.746961], [4.88422, -2.431318, 12.819463], [6.763525, 3.728045, 13.086602], [4.485262, 0.408947, 12.142967], [6.827605, 6.453281, 12.132582], [4.534973, 3.333414, 11.380615], [7.0192, -1.25377, 11.795674], [4.52798, 6.094926, 10.534852], [6.829058, 1.670273, 11.015696], [4.643002, -1.625702, 10.113435], [6.927764, 4.405721, 10.107132], [4.621825, 1.296391, 9.329891], [6.821064, 7.343972, 9.450694], [4.626585, 4.063233, 8.498892], [6.946147, -0.402067, 9.01357], [4.450618, 6.988407, 7.774914], [7.003639, 2.461767, 7.982726], [4.634468, -0.701493, 7.389767], [6.995235, 5.277186, 7.380787], [4.834565, 2.02399, 6.271089], [6.550959, 8.137812, 6.755528], [4.960818, 4.884983, 5.825035], [7.243342, 0.371226, 6.183229], [3.597847, 8.430303, 5.122641], [7.229851, 2.97399, 5.059142]]}, "relaxed_by_dft_angstrom": {"symbols": ["Ti", "Ti", "Ti", "Ti", "Ti", "Ti", "Ti", "Ti", "Ti", "Ti", "Ti", "Ti", "Ti", "Ti", "Ti", "Ti", "Ti", "Ti", "Ti", "Ti", "Ti", "Ti", "Ti", "Ti", "Ti", "Ti", "Ti", "Ti", "Ti", "Ti", "Ti", "Ti", "Ti", "Ti", "Ti", "Ti", "Ti", "Ti", "Ti", "Ti", "Ti", "Ti", "Ti", "Ti", "Ti", "Ti", "Ti", "Ti", "Ti", "Ti", "Ti", "Ti", "Ti", "Ti", "Ti", "Ti", "Ti", "Ti", "Ti", "Ti", "Ti", "Ti", "Ti", "Ti", "Ti", "Ti", "Ti", "Ti", "Ti", "Ti", "Ti", "Ti", "Ti", "Ti", "Ti", "Ti", "Ti", "Ti", "Ti", "Ti", "Ti", "Co", "Ti", "Ti", "Ti", "Ti", "Ti", "Ti", "Ti", "Ti", "Ti", "Ti", "Ti", "Ti", "Ti", "Ti", "Ti", "Ti", "Ti", "Ti", "Ti", "Ti", "Ti", "Ti", "Ti", "Ti", "Ti", "Ti", "Ti", "Ti", "Ti", "Ti"], "cell": [[9.2738, 0.0, 0.0], [0.0, 10.582654, 0.0], [2.086605, -4.938572, 19.524311]], "positions": [[8.270258, -0.015907, 15.12636], [10.491237, 6.091366, 14.900529], [7.566195, 2.85075, 15.836443], [10.330837, -1.56058, 15.527645], [7.944265, 5.679849, 16.458982], [10.202394, 1.180087, 16.439532], [7.897239, -2.00995, 17.221407], [10.056893, 4.063352, 16.876762], [7.845342, 0.763179, 18.051314], [10.230948, -3.694663, 17.626621], [7.778174, 3.645602, 18.544621], [10.150121, -0.867647, 18.385592], [7.84704, -4.058436, 19.28528], [10.156046, 2.100394, 19.098476], [1.07353, 3.706266, 0.556241], [3.406978, 9.78214, 0.239995], [1.096194, 6.606065, 1.242486], [3.369981, 2.038896, 1.084543], [1.027682, 9.515023, 1.876039], [3.376834, 4.980632, 1.623585], [1.004244, 1.69735, 3.137483], [3.374045, 7.833555, 2.400763], [0.945659, 4.412979, 3.271387], [3.317758, 0.067652, 3.0748], [1.051801, 7.163564, 4.09726], [3.672976, 2.82374, 3.673475], [0.957062, -0.631745, 4.617788], [3.168717, 5.727463, 4.420375], [9.21739, 2.604277, 14.119112], [3.228522, -2.721669, 14.511432], [8.820852, 5.294776, 13.467221], [1.939005, 0.810615, 13.744594], [9.512222, -2.433053, 12.815364], [2.13304, 3.738067, 13.113874], [9.13226, 0.416576, 12.157419], [2.204185, 6.467011, 12.148812], [9.198528, 3.324917, 11.383622], [2.405441, -1.249456, 11.827309], [9.192961, 6.075843, 10.539157], [2.226061, 1.656572, 11.003062], [9.295529, -1.645018, 10.143838], [2.311509, 4.451979, 10.175252], [9.185376, 1.257582, 9.368522], [2.214361, 7.376834, 9.472361], [9.371207, 4.019828, 8.477721], [2.335321, -0.370387, 9.052424], [9.083265, 6.941496, 7.781162], [2.350068, 2.293759, 8.176868], [9.300136, -0.801281, 7.468881], [2.372764, 5.405195, 7.41393], [9.469997, 1.815309, 6.377944], [1.962665, 8.154036, 6.790983], [9.526117, 4.894265, 5.891429], [2.660265, 0.471676, 6.020737], [8.229542, 8.340541, 5.165431], [2.359241, 3.268239, 5.644394], [3.630268, -0.01458, 15.135857], [5.870176, 6.082618, 14.885372], [2.948565, 2.841764, 15.866838], [5.682141, -1.562659, 15.569931], [3.327225, 5.671227, 16.450045], [5.568522, 1.168502, 16.461332], [3.250487, -2.021431, 17.252935], [5.422988, 4.062887, 16.890185], [3.205511, 0.764646, 18.048189], [5.583617, -3.666176, 17.647967], [3.149348, 3.666586, 18.591895], [5.511438, -0.898588, 18.460795], [3.261527, -4.112314, 19.304869], [5.493215, 2.047726, 19.121286], [5.729055, 3.638989, 0.540603], [7.99513, 9.822219, 0.235399], [5.726156, 6.645176, 1.188885], [8.126704, 2.017664, 0.904407], [5.698068, 9.416539, 1.900814], [8.003716, 5.020102, 1.515487], [5.831154, 1.619918, 2.631088], [8.061619, 7.850267, 2.411245], [5.670069, 4.546122, 3.198395], [7.974676, 0.113102, 3.20704], [5.69439, 7.273249, 4.010524], [8.000518, 3.117903, 2.910999], [5.55984, -0.420024, 4.610845], [7.785981, 5.71804, 4.37941], [4.601922, 2.604825, 14.129635], [7.846915, -2.711161, 14.490023], [4.177963, 5.293652, 13.479418], [6.560551, 0.795094, 13.756096], [4.893896, -2.427528, 12.825101], [6.770567, 3.750364, 13.065299], [4.507044, 0.423237, 12.143238], [6.851124, 6.461301, 12.125692], [4.554286, 3.340278, 11.38276], [7.028507, -1.23729, 11.796322], [4.555873, 6.09397, 10.547704], [6.853828, 1.681938, 11.007833], [4.661827, -1.639615, 10.123465], [6.960445, 4.420045, 10.090058], [4.644214, 1.277092, 9.336474], [6.855243, 7.34516, 9.44434], [4.647976, 4.060427, 8.498149], [6.965113, -0.409157, 9.013414], [4.478071, 6.975167, 7.799918], [7.008904, 2.454532, 7.977088], [4.645459, -0.720979, 7.40768], [7.021408, 5.258292, 7.339814], [4.843422, 2.037333, 6.254972], [6.545214, 8.12184, 6.729697], [4.944004, 4.891893, 5.838735], [7.264693, 0.353779, 6.186455], [3.607048, 8.402636, 5.150286], [7.202582, 2.928414, 5.016382]]}}, {"cell": "Σ13(31-40) tilt boundary with one Co", "site": "interstitial, 8 neighbours at 2.38–2.84 Å and the next at 3.18, +0.2 µB", "energy_from_the_grain_eV": -0.703, "dft_version": "0.2.0", "k_mesh": [4, 3, 2], "energy_eV": -285610.7417976116, "stress_GPa": [[-3.3434, -0.0664, -0.2845], [-0.0664, -0.8164, -0.1311], [-0.2845, -0.1311, -1.8958]], "total_site_moment_bohr_magnetons": 0.07, "start_made_by": "relaxation in the learned potential PET-MAD", "start_angstrom": {"symbols": ["Ti", "Ti", "Ti", "Ti", "Ti", "Ti", "Ti", "Ti", "Ti", "Ti", "Ti", "Ti", "Ti", "Ti", "Ti", "Ti", "Ti", "Ti", "Ti", "Ti", "Ti", "Ti", "Ti", "Ti", "Ti", "Ti", "Ti", "Ti", "Ti", "Ti", "Ti", "Ti", "Ti", "Ti", "Ti", "Ti", "Ti", "Ti", "Ti", "Ti", "Ti", "Ti", "Ti", "Ti", "Ti", "Ti", "Ti", "Ti", "Ti", "Ti", "Ti", "Ti", "Ti", "Ti", "Ti", "Ti", "Ti", "Ti", "Ti", "Ti", "Ti", "Ti", "Ti", "Ti", "Ti", "Ti", "Ti", "Ti", "Ti", "Ti", "Ti", "Ti", "Ti", "Ti", "Ti", "Ti", "Ti", "Ti", "Ti", "Ti", "Ti", "Ti", "Ti", "Ti", "Ti", "Ti", "Ti", "Ti", "Ti", "Ti", "Ti", "Ti", "Ti", "Ti", "Ti", "Ti", "Ti", "Ti", "Ti", "Ti", "Ti", "Ti", "Ti", "Ti", "Ti", "Ti", "Ti", "Ti", "Ti", "Ti", "Ti", "Ti", "Co"], "cell": [[9.2738, 0.0, 0.0], [0.0, 10.582654, 0.0], [2.086605, -4.938572, 19.524311]], "positions": [[8.236119, 0.050601, 15.043932], [10.389421, 6.420224, 14.926733], [7.757591, 2.905625, 15.660899], [10.309028, -1.379816, 15.532767], [8.055941, 5.665178, 16.409898], [10.176151, 1.350644, 16.401054], [7.943944, -2.042366, 17.145371], [10.250207, 4.119254, 17.359555], [7.927181, 0.799661, 17.917115], [10.276888, -3.607266, 17.719082], [7.848312, 3.623125, 18.549862], [10.209514, -0.840315, 18.390728], [7.966067, -4.106909, 19.255212], [10.272136, 2.036727, 19.15416], [1.166358, 3.630792, 0.454197], [3.503551, 9.808022, 0.293306], [1.191355, 6.525104, 1.205791], [3.560689, 2.041328, 0.970393], [1.133959, 9.371605, 1.951297], [3.488452, 4.914819, 1.547652], [1.286073, 1.59451, 2.660974], [3.44799, 7.723725, 2.33942], [1.14875, 4.459213, 3.123349], [3.405285, 0.019363, 3.13271], [1.042206, 7.210452, 4.040972], [3.789379, 2.824809, 3.686506], [0.900632, -0.448507, 4.645617], [3.126997, 5.683631, 4.385488], [10.196417, 3.711614, 14.78798], [3.14985, -2.620273, 14.448585], [8.812693, 5.410003, 13.30803], [1.748639, 0.955081, 13.729533], [9.45463, -2.349044, 12.811705], [2.149317, 3.684952, 12.645658], [9.019885, 0.382042, 12.036206], [2.081262, 6.528664, 12.129436], [9.08469, 3.282642, 11.322307], [2.292994, -1.188642, 11.795262], [9.086813, 6.084993, 10.494843], [2.130585, 1.634901, 10.905746], [9.205518, -1.697274, 10.093478], [2.209961, 4.423888, 10.044291], [9.114148, 1.227565, 9.319108], [2.116179, 7.330339, 9.399308], [9.195644, 4.005641, 8.478713], [2.229344, -0.4234, 8.972028], [9.004765, 6.898896, 7.754343], [2.232301, 2.35387, 8.095357], [9.200763, -0.83603, 7.398152], [2.269815, 5.27389, 7.323047], [9.25683, 1.898218, 6.412244], [1.866766, 8.096352, 6.726571], [9.437357, 4.852263, 5.802559], [2.550524, 0.361036, 6.10619], [8.16314, 8.359113, 5.098484], [2.151375, 3.03517, 5.393286], [3.606511, 0.042782, 15.138628], [5.812039, 6.103343, 14.899844], [3.152526, 2.756892, 16.200011], [5.656859, -1.551693, 15.539068], [3.310583, 5.645821, 16.469224], [5.635101, 1.22315, 16.362281], [3.293167, -2.084389, 17.193921], [5.57755, 4.112783, 16.870035], [3.28014, 0.688792, 17.992455], [5.652922, -3.70992, 17.640056], [3.313781, 3.685757, 18.738507], [5.592192, -0.894197, 18.372137], [3.309568, -4.112665, 19.306573], [5.592408, 2.01316, 19.062156], [5.815846, 3.665102, 0.420332], [8.092638, 9.790727, 0.391958], [5.813491, 6.562512, 1.138754], [8.181972, 2.055018, 1.016577], [5.754317, 9.364583, 1.919993], [8.118412, 4.91922, 1.585093], [5.917664, 1.595196, 2.642969], [8.085878, 7.72842, 2.392852], [5.781237, 4.473735, 3.111219], [8.028031, 0.014105, 3.163512], [5.675456, 7.22047, 4.011121], [8.421875, 2.819746, 3.710821], [5.532207, -0.441904, 4.64513], [7.755458, 5.677296, 4.409125], [4.458318, 2.647734, 14.089852], [7.77698, -2.663868, 14.428118], [4.04609, 5.328879, 13.49334], [6.431305, 0.752388, 13.698747], [4.794966, -2.420904, 12.804312], [6.695477, 3.761897, 13.087505], [4.376116, 0.432284, 12.151942], [6.735022, 6.479476, 12.104033], [4.522277, 3.300117, 11.312897], [6.909825, -1.257848, 11.732143], [4.422906, 6.056548, 10.581983], [6.771684, 1.65984, 11.014787], [4.545583, -1.661297, 10.118347], [6.848779, 4.459397, 10.13507], [4.502417, 1.21324, 9.344109], [6.719773, 7.321206, 9.414573], [4.575713, 4.029299, 8.493643], [6.87628, -0.423057, 9.009146], [4.366778, 6.896212, 7.762755], [6.850542, 2.360995, 8.149091], [4.568997, -0.83264, 7.413561], [6.906901, 5.274358, 7.346332], [4.623973, 1.90815, 6.415584], [6.494079, 8.093538, 6.731774], [4.803049, 4.859802, 5.801159], [7.173088, 0.366651, 6.132803], [3.53172, 8.366614, 5.077714], [6.786458, 3.045328, 5.413915], [8.761349, 2.314429, 13.537259]]}, "relaxed_by_dft_angstrom": {"symbols": ["Ti", "Ti", "Ti", "Ti", "Ti", "Ti", "Ti", "Ti", "Ti", "Ti", "Ti", "Ti", "Ti", "Ti", "Ti", "Ti", "Ti", "Ti", "Ti", "Ti", "Ti", "Ti", "Ti", "Ti", "Ti", "Ti", "Ti", "Ti", "Ti", "Ti", "Ti", "Ti", "Ti", "Ti", "Ti", "Ti", "Ti", "Ti", "Ti", "Ti", "Ti", "Ti", "Ti", "Ti", "Ti", "Ti", "Ti", "Ti", "Ti", "Ti", "Ti", "Ti", "Ti", "Ti", "Ti", "Ti", "Ti", "Ti", "Ti", "Ti", "Ti", "Ti", "Ti", "Ti", "Ti", "Ti", "Ti", "Ti", "Ti", "Ti", "Ti", "Ti", "Ti", "Ti", "Ti", "Ti", "Ti", "Ti", "Ti", "Ti", "Ti", "Ti", "Ti", "Ti", "Ti", "Ti", "Ti", "Ti", "Ti", "Ti", "Ti", "Ti", "Ti", "Ti", "Ti", "Ti", "Ti", "Ti", "Ti", "Ti", "Ti", "Ti", "Ti", "Ti", "Ti", "Ti", "Ti", "Ti", "Ti", "Ti", "Ti", "Ti", "Co"], "cell": [[9.2738, 0.0, 0.0], [0.0, 10.582654, 0.0], [2.086605, -4.938572, 19.524311]], "positions": [[8.257923, 0.095182, 14.995448], [10.40108, 6.478956, 14.914865], [7.740202, 2.904767, 15.716838], [10.298462, -1.3543, 15.529886], [8.071994, 5.652261, 16.351699], [10.215283, 1.345977, 16.392903], [7.960146, -2.023927, 17.14494], [10.169117, 4.099128, 17.253254], [7.943485, 0.79923, 17.930753], [10.271904, -3.621577, 17.727456], [7.819501, 3.645441, 18.58829], [10.217778, -0.825516, 18.40712], [7.949977, -4.106344, 19.272307], [10.251249, 2.056465, 19.163453], [1.167819, 3.64762, 0.467477], [3.474864, 9.811656, 0.29983], [1.191856, 6.547383, 1.20685], [3.566095, 2.053137, 0.972481], [1.118524, 9.385634, 1.947356], [3.49227, 4.916087, 1.547884], [1.291054, 1.610794, 2.656209], [3.444042, 7.739033, 2.350257], [1.153003, 4.479926, 3.129246], [3.40175, 0.031037, 3.133147], [1.045793, 7.228519, 4.060972], [3.786966, 2.828817, 3.684791], [0.906475, -0.439792, 4.641309], [3.139043, 5.686608, 4.374393], [10.157175, 3.72286, 14.791745], [3.153084, -2.587916, 14.462574], [8.757897, 5.424485, 13.361138], [1.753719, 0.962059, 13.726811], [9.449007, -2.371178, 12.803512], [2.203721, 3.714498, 12.653355], [9.022497, 0.366991, 12.034482], [2.087208, 6.488466, 12.148087], [9.110653, 3.281059, 11.324364], [2.285813, -1.217636, 11.814874], [9.107709, 6.066328, 10.500784], [2.138803, 1.631752, 10.896508], [9.194966, -1.702672, 10.077874], [2.235282, 4.393182, 10.036735], [9.114795, 1.230021, 9.293971], [2.130314, 7.327328, 9.420817], [9.212078, 4.009149, 8.453076], [2.224377, -0.427679, 8.987835], [9.009509, 6.909885, 7.767063], [2.232656, 2.340784, 8.073971], [9.199244, -0.817757, 7.39017], [2.277058, 5.292022, 7.318493], [9.255472, 1.912907, 6.382699], [1.885292, 8.101977, 6.75031], [9.435932, 4.870305, 5.804521], [2.549669, 0.357421, 6.09915], [8.166994, 8.355013, 5.114264], [2.154408, 3.038599, 5.390682], [3.611099, 0.063471, 15.131566], [5.858378, 6.049385, 14.874401], [3.11244, 2.801754, 16.065209], [5.651533, -1.567396, 15.565245], [3.32213, 5.655158, 16.475944], [5.636533, 1.218682, 16.372688], [3.27751, -2.066385, 17.204973], [5.52895, 4.091716, 16.888131], [3.281435, 0.732227, 17.995976], [5.669866, -3.699293, 17.61916], [3.280222, 3.671325, 18.696773], [5.595027, -0.894033, 18.377473], [3.319401, -4.103171, 19.307312], [5.584824, 2.017393, 19.067208], [5.826235, 3.656803, 0.432919], [8.082068, 9.80822, 0.385252], [5.810892, 6.566916, 1.156053], [8.195104, 2.053139, 1.018133], [5.738368, 9.367885, 1.931992], [8.11627, 4.935243, 1.587136], [5.918472, 1.60112, 2.631763], [8.085288, 7.740572, 2.40669], [5.784118, 4.475696, 3.11879], [8.025555, 0.030132, 3.175843], [5.679518, 7.218933, 4.022053], [8.413151, 2.833092, 3.695099], [5.53411, -0.43812, 4.641987], [7.758333, 5.678909, 4.411341], [4.522063, 2.626541, 14.080218], [7.753972, -2.636429, 14.428097], [3.955285, 5.314728, 13.588526], [6.406818, 0.725766, 13.711175], [4.796395, -2.454723, 12.804938], [6.728957, 3.709512, 13.124782], [4.362844, 0.410357, 12.143376], [6.743221, 6.424122, 12.1097], [4.557592, 3.28599, 11.311325], [6.903869, -1.290775, 11.728354], [4.415872, 6.025457, 10.595037], [6.776343, 1.616858, 10.998357], [4.5287, -1.67735, 10.12156], [6.873854, 4.453636, 10.098684], [4.496078, 1.219784, 9.332704], [6.722264, 7.316411, 9.437967], [4.586429, 4.017787, 8.47557], [6.862752, -0.435889, 8.999003], [4.376958, 6.890561, 7.792504], [6.856367, 2.356965, 8.139426], [4.551162, -0.829953, 7.408996], [6.915511, 5.281856, 7.338981], [4.628347, 1.907173, 6.404382], [6.4978, 8.094168, 6.749858], [4.798092, 4.864371, 5.807329], [7.165752, 0.361913, 6.13441], [3.543633, 8.359957, 5.0852], [6.781603, 3.038861, 5.409632], [8.800309, 2.240827, 13.518862]]}}, {"cell": "clean (10-11) twin boundary", "k_mesh": [4, 6, 1], "energy_eV": -210366.14538684112, "stress_GPa": [[1.9174, 0.0083, -0.1148], [0.0083, -0.379, 0.297], [-0.1148, 0.297, -0.4918]], "total_site_moment_bohr_magnetons": 0.0, "start_made_by": "relaxation in the learned potential PET-MAD", "start_angstrom": {"symbols": ["Ti", "Ti", "Ti", "Ti", "Ti", "Ti", "Ti", "Ti", "Ti", "Ti", "Ti", "Ti", "Ti", "Ti", "Ti", "Ti", "Ti", "Ti", "Ti", "Ti", "Ti", "Ti", "Ti", "Ti", "Ti", "Ti", "Ti", "Ti", "Ti", "Ti", "Ti", "Ti", "Ti", "Ti", "Ti", "Ti", "Ti", "Ti", "Ti", "Ti", "Ti", "Ti", "Ti", "Ti", "Ti", "Ti", "Ti", "Ti", "Ti", "Ti", "Ti", "Ti", "Ti", "Ti", "Ti", "Ti", "Ti", "Ti", "Ti", "Ti", "Ti", "Ti", "Ti", "Ti", "Ti", "Ti", "Ti", "Ti", "Ti", "Ti", "Ti", "Ti", "Ti", "Ti", "Ti", "Ti", "Ti", "Ti", "Ti", "Ti", "Ti", "Ti", "Ti", "Ti"], "cell": [[8.8053, -0.0, 0.0], [-1.46755, 5.287906, 0.0], [-0.073378, 0.969449, 31.313173]], "positions": [[3.486124, 5.436102, 23.640529], [3.490704, 1.723911, 25.576501], [2.013436, 4.234139, 25.853377], [0.542851, 2.951038, 27.968863], [3.483304, 5.728514, 27.950425], [2.016021, 4.259084, 30.094539], [0.551189, 1.717879, 30.318815], [3.560421, 4.540173, 1.024664], [2.095589, 1.998968, 1.24894], [0.628306, 0.529538, 3.393053], [3.568759, 3.307015, 3.374616], [2.098174, 2.023913, 5.490102], [3.556006, 4.534141, 5.766978], [0.625486, 0.82195, 7.702949], [2.029194, 2.969499, 23.308551], [0.556047, 1.35005, 21.420337], [3.504996, 4.187497, 21.060325], [2.030999, 2.549173, 19.199311], [2.048123, 5.394744, 18.825165], [3.50841, 3.748591, 16.974285], [2.059592, 1.309107, 16.595718], [2.052018, 4.948945, 14.74776], [0.6032, 2.509461, 14.369194], [2.063487, 0.863308, 12.518314], [2.080611, 3.708879, 12.144168], [0.606614, 2.070555, 10.283154], [3.555563, 4.908002, 9.923141], [2.082416, 3.288553, 8.034928], [6.421224, 5.436102, 23.640529], [6.425804, 1.723911, 25.576501], [4.948536, 4.234139, 25.853377], [3.477951, 2.951038, 27.968863], [6.418404, 5.728514, 27.950425], [4.951121, 4.259084, 30.094539], [3.486289, 1.717879, 30.318815], [6.495521, 4.540173, 1.024664], [5.030689, 1.998968, 1.24894], [3.563406, 0.529538, 3.393053], [6.503859, 3.307015, 3.374616], [5.033274, 2.023913, 5.490102], [6.491106, 4.534141, 5.766978], [3.560586, 0.82195, 7.702949], [4.964294, 2.969499, 23.308551], [3.491147, 1.35005, 21.420337], [6.440096, 4.187497, 21.060325], [4.966099, 2.549173, 19.199311], [4.983223, 5.394744, 18.825165], [6.44351, 3.748591, 16.974285], [4.994692, 1.309107, 16.595718], [4.987118, 4.948945, 14.74776], [3.5383, 2.509461, 14.369194], [4.998587, 0.863308, 12.518314], [5.015711, 3.708879, 12.144168], [3.541714, 2.070555, 10.283154], [6.490663, 4.908002, 9.923141], [5.017516, 3.288553, 8.034928], [0.551024, 5.436102, 23.640529], [0.555604, 1.723911, 25.576501], [-0.921664, 4.234139, 25.853377], [6.413051, 2.951038, 27.968863], [0.548204, 5.728514, 27.950425], [-0.919079, 4.259084, 30.094539], [6.421389, 1.717879, 30.318815], [0.625321, 4.540173, 1.024664], [7.965789, 1.998968, 1.24894], [6.498506, 0.529538, 3.393053], [0.633659, 3.307015, 3.374616], [7.968374, 2.023913, 5.490102], [0.620906, 4.534141, 5.766978], [6.495686, 0.82195, 7.702949], [7.899394, 2.969499, 23.308551], [6.426247, 1.35005, 21.420337], [0.569896, 4.187497, 21.060325], [7.901199, 2.549173, 19.199311], [-0.886977, 5.394744, 18.825165], [0.57331, 3.748591, 16.974285], [7.929792, 1.309107, 16.595718], [-0.883082, 4.948945, 14.74776], [6.4734, 2.509461, 14.369194], [7.933687, 0.863308, 12.518314], [-0.854489, 3.708879, 12.144168], [6.476814, 2.070555, 10.283154], [0.620463, 4.908002, 9.923141], [-0.852684, 3.288553, 8.034928]]}, "relaxed_by_dft_angstrom": {"symbols": ["Ti", "Ti", "Ti", "Ti", "Ti", "Ti", "Ti", "Ti", "Ti", "Ti", "Ti", "Ti", "Ti", "Ti", "Ti", "Ti", "Ti", "Ti", "Ti", "Ti", "Ti", "Ti", "Ti", "Ti", "Ti", "Ti", "Ti", "Ti", "Ti", "Ti", "Ti", "Ti", "Ti", "Ti", "Ti", "Ti", "Ti", "Ti", "Ti", "Ti", "Ti", "Ti", "Ti", "Ti", "Ti", "Ti", "Ti", "Ti", "Ti", "Ti", "Ti", "Ti", "Ti", "Ti", "Ti", "Ti", "Ti", "Ti", "Ti", "Ti", "Ti", "Ti", "Ti", "Ti", "Ti", "Ti", "Ti", "Ti", "Ti", "Ti", "Ti", "Ti", "Ti", "Ti", "Ti", "Ti", "Ti", "Ti", "Ti", "Ti", "Ti", "Ti", "Ti", "Ti"], "cell": [[8.8053, 0.0, 0.0], [-1.46755, 5.287906, 0.0], [-0.073378, 0.969449, 31.313173]], "positions": [[3.495286, 5.414456, 23.63594], [3.494652, 1.707471, 25.536297], [2.023453, 4.215751, 25.852533], [0.554068, 2.956346, 27.962268], [3.489871, 5.748814, 27.931642], [2.02027, 4.261156, 30.074581], [0.552258, 1.728696, 30.354635], [3.559352, 4.529356, 0.988843], [2.09134, 1.996896, 1.268897], [0.621739, 0.509238, 3.411836], [3.557542, 3.301706, 3.381211], [2.088157, 2.042301, 5.490946], [3.552058, 4.550581, 5.807181], [0.616324, 0.843596, 7.707539], [2.031868, 2.946477, 23.2965], [0.565775, 1.336462, 21.414758], [3.506016, 4.17412, 21.056302], [2.039961, 2.541914, 19.194436], [2.046486, 5.387071, 18.822816], [3.515363, 3.746804, 16.9704], [2.055124, 1.305577, 16.597514], [2.056486, 4.952475, 14.745965], [0.596247, 2.511248, 14.373079], [2.065124, 0.870981, 12.520663], [2.071649, 3.716138, 12.149042], [0.605594, 2.083932, 10.287177], [3.545835, 4.92159, 9.92872], [2.079742, 3.311575, 8.046978], [6.430386, 5.414456, 23.63594], [6.429752, 1.707471, 25.536297], [4.958553, 4.215751, 25.852533], [3.489168, 2.956346, 27.962268], [6.424971, 5.748814, 27.931642], [4.95537, 4.261156, 30.074581], [3.487358, 1.728696, 30.354635], [6.494452, 4.529356, 0.988843], [5.02644, 1.996896, 1.268897], [3.556839, 0.509238, 3.411836], [6.492642, 3.301706, 3.381211], [5.023257, 2.042301, 5.490946], [6.487158, 4.550581, 5.807181], [3.551424, 0.843596, 7.707539], [4.966968, 2.946477, 23.2965], [3.500875, 1.336462, 21.414758], [6.441116, 4.17412, 21.056302], [4.975061, 2.541914, 19.194436], [4.981586, 5.387071, 18.822816], [6.450463, 3.746804, 16.9704], [4.990224, 1.305577, 16.597514], [4.991586, 4.952475, 14.745965], [3.531347, 2.511248, 14.373079], [5.000224, 0.870981, 12.520663], [5.006749, 3.716138, 12.149042], [3.540694, 2.083932, 10.287177], [6.480935, 4.92159, 9.92872], [5.014842, 3.311575, 8.046978], [0.560186, 5.414456, 23.63594], [0.559552, 1.707471, 25.536297], [-0.911647, 4.215751, 25.852533], [6.424268, 2.956346, 27.962268], [0.554771, 5.748814, 27.931642], [-0.91483, 4.261156, 30.074581], [6.422458, 1.728696, 30.354635], [0.624252, 4.529356, 0.988843], [7.96154, 1.996896, 1.268897], [6.491939, 0.509238, 3.411836], [0.622442, 3.301706, 3.381211], [7.958357, 2.042301, 5.490946], [0.616958, 4.550581, 5.807181], [6.486524, 0.843596, 7.707539], [7.902068, 2.946477, 23.2965], [6.435975, 1.336462, 21.414758], [0.570916, 4.17412, 21.056302], [7.910161, 2.541914, 19.194436], [-0.888614, 5.387071, 18.822816], [0.580263, 3.746804, 16.9704], [7.925324, 1.305577, 16.597514], [-0.878614, 4.952475, 14.745965], [6.466447, 2.511248, 14.373079], [7.935324, 0.870981, 12.520663], [-0.863451, 3.716138, 12.149042], [6.475794, 2.083932, 10.287177], [0.610735, 4.92159, 9.92872], [-0.855358, 3.311575, 8.046978]]}}, {"cell": "(10-11) twin boundary with one Co", "site": "in place of one Ti, 0.4 Å from site 2, with like sites only 2.94 Å apart, 8 neighbours at 2.54–2.71 Å and the next at 3.15, +1.4 µB", "energy_from_the_grain_eV": -0.667, "dft_version": "0.2.0", "k_mesh": [4, 6, 1], "energy_eV": -212993.59721865528, "stress_GPa": [[2.102, -0.0713, -0.1206], [-0.0713, 0.329, 0.3169], [-0.1206, 0.3169, 0.2868]], "total_site_moment_bohr_magnetons": 1.17, "start_made_by": "relaxation in the learned potential PET-MAD", "start_angstrom": {"symbols": ["Ti", "Ti", "Ti", "Ti", "Ti", "Ti", "Ti", "Ti", "Ti", "Ti", "Ti", "Ti", "Ti", "Ti", "Ti", "Ti", "Ti", "Ti", "Ti", "Ti", "Ti", "Ti", "Ti", "Ti", "Ti", "Ti", "Ti", "Ti", "Ti", "Ti", "Ti", "Ti", "Ti", "Ti", "Ti", "Ti", "Ti", "Ti", "Ti", "Ti", "Ti", "Ti", "Ti", "Ti", "Ti", "Ti", "Ti", "Ti", "Ti", "Ti", "Ti", "Ti", "Ti", "Ti", "Ti", "Ti", "Ti", "Ti", "Ti", "Ti", "Ti", "Ti", "Ti", "Ti", "Ti", "Ti", "Co", "Ti", "Ti", "Ti", "Ti", "Ti", "Ti", "Ti", "Ti", "Ti", "Ti", "Ti", "Ti", "Ti", "Ti", "Ti", "Ti", "Ti"], "cell": [[8.8053, 0.0, 0.0], [-1.46755, 5.287906, 0.0], [-0.073378, 0.969449, 31.313173]], "positions": [[3.472471, 5.422187, 23.656114], [3.48709, 1.709592, 25.591229], [2.013628, 4.216392, 25.890468], [0.537087, 2.963157, 28.025138], [3.4704, 5.75393, 28.023513], [1.963932, 4.25289, 30.165726], [0.556472, 1.72726, 30.434056], [3.556522, 4.538505, 0.990007], [2.168956, 2.029881, 1.398046], [0.599638, 0.71827, 3.399554], [3.803529, 3.275868, 3.384228], [2.161148, 2.083218, 5.370105], [3.546252, 4.557574, 5.804015], [0.627883, 0.823736, 7.654481], [2.012563, 2.94939, 23.329028], [0.547164, 1.342222, 21.429745], [3.485197, 4.177586, 21.073113], [2.018918, 2.548403, 19.19693], [2.022655, 5.389271, 18.830524], [3.493718, 3.75248, 16.962169], [2.03089, 1.306089, 16.593766], [2.034992, 4.957077, 14.725287], [0.569872, 2.511183, 14.359883], [2.040972, 0.875223, 12.493552], [2.04641, 3.712242, 12.12598], [0.583989, 2.084194, 10.239849], [3.509138, 4.92253, 9.863055], [2.010668, 3.306357, 7.957877], [6.413968, 5.419739, 23.663117], [6.404671, 1.714172, 25.561786], [4.932556, 4.228509, 25.889424], [3.46319, 2.964054, 28.022978], [6.405162, 5.753705, 27.985031], [4.950073, 4.238196, 30.143539], [3.427209, 1.742775, 30.449117], [6.454627, 4.510564, 1.053762], [5.065151, 2.021723, 1.389875], [3.585047, 0.379474, 3.42577], [7.448871, 3.274019, 3.402229], [5.068569, 2.066932, 5.394241], [6.455967, 4.516872, 5.773703], [3.489271, 0.852147, 7.623813], [4.943179, 2.950669, 23.328477], [3.480471, 1.343884, 21.4273], [6.418884, 4.177863, 21.074978], [4.955436, 2.548149, 19.196549], [4.959728, 5.389356, 18.831333], [6.427876, 3.751921, 16.958244], [4.966285, 1.306787, 16.594273], [4.965775, 4.956714, 14.721689], [3.507361, 2.510322, 14.360018], [4.967262, 0.873712, 12.476546], [4.972023, 3.719046, 12.115948], [3.50626, 2.087658, 10.225632], [6.448734, 4.919607, 9.889241], [4.985875, 3.294557, 7.99362], [0.542497, 5.42204, 23.670768], [0.536129, 1.71269, 25.58352], [-0.932442, 4.220438, 25.890175], [6.400812, 2.963375, 27.987684], [0.544491, 5.752195, 27.9726], [-0.919919, 4.279877, 30.112299], [6.429128, 1.722956, 30.371934], [0.522332, 4.487571, 1.215377], [7.946551, 1.968401, 1.217625], [6.54978, 0.449623, 3.431797], [1.126412, 3.299322, 3.400069], [7.963471, 1.998329, 5.551127], [0.497994, 4.528166, 5.583325], [6.477877, 0.842206, 7.685775], [7.886053, 2.950155, 23.326229], [6.416511, 1.344576, 21.430925], [0.550835, 4.177064, 21.079242], [7.889791, 2.54802, 19.197572], [-0.911197, 5.38923, 18.830143], [0.559035, 3.751471, 16.961899], [7.899586, 1.306733, 16.591867], [-0.901979, 4.955112, 14.725943], [6.437496, 2.5115, 14.350208], [7.915661, 0.872117, 12.492073], [-0.888306, 3.713261, 12.120967], [6.445928, 2.081541, 10.261203], [0.593233, 4.916168, 9.903822], [-0.864918, 3.319897, 8.02214]]}, "relaxed_by_dft_angstrom": {"symbols": ["Ti", "Ti", "Ti", "Ti", "Ti", "Ti", "Ti", "Ti", "Ti", "Ti", "Ti", "Ti", "Ti", "Ti", "Ti", "Ti", "Ti", "Ti", "Ti", "Ti", "Ti", "Ti", "Ti", "Ti", "Ti", "Ti", "Ti", "Ti", "Ti", "Ti", "Ti", "Ti", "Ti", "Ti", "Ti", "Ti", "Ti", "Ti", "Ti", "Ti", "Ti", "Ti", "Ti", "Ti", "Ti", "Ti", "Ti", "Ti", "Ti", "Ti", "Ti", "Ti", "Ti", "Ti", "Ti", "Ti", "Ti", "Ti", "Ti", "Ti", "Ti", "Ti", "Ti", "Ti", "Ti", "Ti", "Co", "Ti", "Ti", "Ti", "Ti", "Ti", "Ti", "Ti", "Ti", "Ti", "Ti", "Ti", "Ti", "Ti", "Ti", "Ti", "Ti", "Ti"], "cell": [[8.8053, 0.0, 0.0], [-1.46755, 5.287906, 0.0], [-0.073378, 0.969449, 31.313173]], "positions": [[3.473948, 5.410569, 23.653708], [3.486176, 1.703177, 25.576292], [2.013957, 4.208234, 25.88714], [0.538834, 2.944453, 28.013459], [3.475809, 5.74317, 28.012878], [1.960927, 4.25871, 30.13004], [0.579226, 1.719415, 30.420182], [3.55639, 4.550799, 0.977014], [2.189983, 2.015986, 1.327978], [0.641562, 0.799886, 3.40031], [3.667424, 3.308113, 3.380026], [2.191767, 2.070323, 5.432987], [3.555285, 4.588869, 5.821944], [0.644749, 0.850293, 7.655076], [2.016669, 2.936166, 23.32352], [0.548469, 1.330499, 21.428519], [3.487827, 4.166221, 21.071437], [2.020704, 2.53862, 19.197501], [2.026891, 5.382135, 18.83298], [3.492725, 3.746109, 16.966688], [2.03359, 1.301558, 16.592761], [2.040259, 4.956701, 14.728024], [0.571146, 2.514391, 14.368792], [2.044307, 0.881612, 12.511646], [2.04594, 3.713523, 12.125867], [0.577538, 2.086247, 10.248314], [3.533632, 4.932442, 9.865395], [2.020522, 3.323113, 8.00617], [6.416123, 5.410281, 23.658379], [6.40813, 1.705204, 25.560223], [4.935852, 4.217062, 25.883664], [3.465304, 2.948016, 28.009881], [6.393491, 5.749416, 27.987195], [4.934842, 4.223511, 30.148692], [3.44236, 1.729696, 30.429571], [6.439417, 4.494948, 1.008805], [5.102586, 2.021413, 1.410101], [3.568637, 0.446984, 3.4163], [7.26126, 3.298715, 3.392527], [5.102077, 2.079322, 5.356426], [6.446351, 4.522104, 5.810418], [3.497384, 0.841787, 7.640412], [4.947301, 2.941885, 23.322252], [3.483147, 1.330869, 21.428215], [6.42287, 4.166778, 21.073686], [4.958725, 2.538906, 19.1998], [4.963087, 5.380299, 18.830273], [6.430923, 3.746629, 16.959513], [4.967551, 1.303302, 16.600796], [4.969054, 4.958326, 14.735077], [3.51491, 2.512861, 14.366029], [4.963864, 0.87446, 12.480905], [4.978558, 3.724337, 12.136245], [3.520507, 2.101652, 10.238531], [6.441268, 4.925521, 9.893958], [4.983663, 3.289368, 7.982964], [0.543464, 5.407087, 23.668105], [0.538388, 1.709927, 25.571505], [-0.936259, 4.217215, 25.891662], [6.395216, 2.959042, 27.984297], [0.54333, 5.741132, 27.961606], [-0.923546, 4.262985, 30.084392], [6.430798, 1.720286, 30.355511], [0.547655, 4.498202, 1.191865], [7.954898, 1.949242, 1.216467], [6.583418, 0.436622, 3.410983], [1.029943, 3.313901, 3.399628], [7.95108, 1.996157, 5.550587], [0.525002, 4.527121, 5.613182], [6.498075, 0.857469, 7.713006], [7.885996, 2.94041, 23.324331], [6.417967, 1.331544, 21.429728], [0.553719, 4.165982, 21.076478], [7.890765, 2.538132, 19.199892], [-0.908679, 5.380582, 18.831561], [0.562952, 3.747456, 16.967366], [7.905932, 1.304604, 16.596843], [-0.905549, 4.953958, 14.73049], [6.439213, 2.509638, 14.351348], [7.920812, 0.880436, 12.494309], [-0.877794, 3.722667, 12.124163], [6.446833, 2.096997, 10.277485], [0.603752, 4.932728, 9.928793], [-0.858402, 3.337356, 8.044912]]}}, {"cell": "(10-11) twin boundary with one Co", "site": "in place of one Ti, 0.3 Å from site 5, with like sites only 2.82 Å apart, 12 neighbours at 2.51–3.39 Å and the next at 3.72, +1.4 µB", "energy_from_the_grain_eV": -0.194, "dft_version": "0.2.0", "k_mesh": [4, 6, 1], "energy_eV": -212993.12792458775, "stress_GPa": [[2.1867, -0.3013, -0.6951], [-0.3013, 0.5022, 0.1126], [-0.6951, 0.1126, 0.2034]], "total_site_moment_bohr_magnetons": 1.15, "start_made_by": "relaxation in the learned potential PET-MAD", "start_angstrom": {"symbols": ["Ti", "Ti", "Ti", "Ti", "Ti", "Co", "Ti", "Ti", "Ti", "Ti", "Ti", "Ti", "Ti", "Ti", "Ti", "Ti", "Ti", "Ti", "Ti", "Ti", "Ti", "Ti", "Ti", "Ti", "Ti", "Ti", "Ti", "Ti", "Ti", "Ti", "Ti", "Ti", "Ti", "Ti", "Ti", "Ti", "Ti", "Ti", "Ti", "Ti", "Ti", "Ti", "Ti", "Ti", "Ti", "Ti", "Ti", "Ti", "Ti", "Ti", "Ti", "Ti", "Ti", "Ti", "Ti", "Ti", "Ti", "Ti", "Ti", "Ti", "Ti", "Ti", "Ti", "Ti", "Ti", "Ti", "Ti", "Ti", "Ti", "Ti", "Ti", "Ti", "Ti", "Ti", "Ti", "Ti", "Ti", "Ti", "Ti", "Ti", "Ti", "Ti", "Ti", "Ti"], "cell": [[8.8053, 0.0, 0.0], [-1.46755, 5.287906, 0.0], [-0.073378, 0.969449, 31.313173]], "positions": [[3.298584, 5.403323, 23.775024], [3.172664, 1.698505, 25.635166], [1.682384, 4.183082, 25.86924], [0.123987, 2.708475, 27.850654], [3.24137, 5.846327, 27.655857], [1.755798, 4.273702, 30.117098], [0.780669, 1.968731, 30.329658], [3.734564, 4.619988, 1.083719], [2.491868, 2.042854, 1.024697], [0.905607, 0.542768, 3.317989], [3.767637, 3.30866, 3.367247], [2.286259, 2.082676, 5.473783], [3.754791, 4.570694, 5.798039], [0.798306, 0.856714, 7.687401], [1.942937, 2.916619, 23.300738], [0.405865, 1.31725, 21.488252], [3.416413, 4.160753, 21.119297], [1.954199, 2.519377, 19.235818], [2.010677, 5.369129, 18.842988], [3.474388, 3.733762, 16.986486], [2.05542, 1.295727, 16.620991], [2.0621, 4.949766, 14.758099], [0.648041, 2.50844, 14.3874], [2.119719, 0.876495, 12.522166], [2.168113, 3.719541, 12.148643], [0.702515, 2.096598, 10.270844], [3.682674, 4.935176, 9.91504], [2.216423, 3.33174, 8.030605], [6.206975, 5.369637, 23.677675], [6.376495, 1.667849, 25.636326], [4.712478, 4.076036, 25.946784], [2.805327, 3.106334, 28.207242], [6.0281, 5.710846, 28.038226], [4.405258, 4.351886, 30.123505], [3.811516, 1.463035, 30.248777], [6.735535, 4.54105, 0.954122], [5.267513, 2.10121, 1.262198], [3.767688, 0.549904, 3.388241], [6.734366, 3.357192, 3.380358], [5.247228, 2.05579, 5.45972], [6.668496, 4.572247, 5.806908], [3.716988, 0.862341, 7.67763], [4.814032, 2.929226, 23.31875], [3.365809, 1.304298, 21.444106], [6.360748, 4.148432, 21.090425], [4.878193, 2.528047, 19.231157], [4.928698, 5.369852, 18.854755], [6.40631, 3.736938, 16.991672], [4.996767, 1.295215, 16.619197], [4.997109, 4.949701, 14.751951], [3.582505, 2.507724, 14.381251], [5.053455, 0.875857, 12.517446], [5.102676, 3.721391, 12.144439], [3.643122, 2.096636, 10.271428], [6.622835, 4.928555, 9.911999], [5.154226, 3.330678, 8.027618], [0.398365, 5.351734, 23.632984], [0.399179, 1.695078, 25.376026], [-1.2191, 4.26247, 26.068062], [5.958938, 2.923971, 28.131576], [0.529451, 5.578228, 28.130405], [-1.19837, 4.323545, 30.019231], [6.667163, 1.763976, 30.54777], [0.772517, 4.473088, 0.734919], [8.226634, 2.049399, 1.245811], [6.715569, 0.546541, 3.337026], [0.900829, 3.349938, 3.268332], [8.177702, 2.061624, 5.423995], [0.791296, 4.581957, 5.718672], [6.661277, 0.870332, 7.693298], [7.722769, 2.934273, 23.374763], [6.301478, 1.305133, 21.465346], [0.461051, 4.152902, 21.059698], [7.814737, 2.520483, 19.216385], [-0.937362, 5.372306, 18.858485], [0.534742, 3.736187, 16.998399], [7.927349, 1.294832, 16.61382], [-0.872137, 4.949097, 14.757713], [6.516054, 2.507467, 14.382068], [7.992552, 0.875223, 12.51707], [-0.766379, 3.71892, 12.153905], [6.584196, 2.095366, 10.278302], [0.744127, 4.933786, 9.924939], [-0.694566, 3.331218, 8.002057]]}, "relaxed_by_dft_angstrom": {"symbols": ["Ti", "Ti", "Ti", "Ti", "Ti", "Co", "Ti", "Ti", "Ti", "Ti", "Ti", "Ti", "Ti", "Ti", "Ti", "Ti", "Ti", "Ti", "Ti", "Ti", "Ti", "Ti", "Ti", "Ti", "Ti", "Ti", "Ti", "Ti", "Ti", "Ti", "Ti", "Ti", "Ti", "Ti", "Ti", "Ti", "Ti", "Ti", "Ti", "Ti", "Ti", "Ti", "Ti", "Ti", "Ti", "Ti", "Ti", "Ti", "Ti", "Ti", "Ti", "Ti", "Ti", "Ti", "Ti", "Ti", "Ti", "Ti", "Ti", "Ti", "Ti", "Ti", "Ti", "Ti", "Ti", "Ti", "Ti", "Ti", "Ti", "Ti", "Ti", "Ti", "Ti", "Ti", "Ti", "Ti", "Ti", "Ti", "Ti", "Ti", "Ti", "Ti", "Ti", "Ti"], "cell": [[8.8053, 0.0, 0.0], [-1.46755, 5.287906, 0.0], [-0.073378, 0.969449, 31.313173]], "positions": [[3.34964, 5.386092, 23.752171], [3.285357, 1.688074, 25.658309], [1.786945, 4.166161, 25.861189], [0.334884, 2.787277, 27.896244], [3.330373, 5.750611, 27.757664], [1.777461, 4.225673, 30.132683], [0.710528, 1.905747, 30.347646], [3.708625, 4.664505, 1.058985], [2.435083, 2.063608, 1.061024], [0.81679, 0.573502, 3.315694], [3.713848, 3.340185, 3.371591], [2.232546, 2.098519, 5.480222], [3.673558, 4.590026, 5.793322], [0.7432, 0.872976, 7.695975], [1.976561, 2.891827, 23.3205], [0.451096, 1.312284, 21.480121], [3.421769, 4.145552, 21.12543], [1.989466, 2.504623, 19.213571], [2.030234, 5.351197, 18.837869], [3.4821, 3.730203, 16.965511], [2.041516, 1.291085, 16.608848], [2.059832, 4.954214, 14.751515], [0.62709, 2.512426, 14.389106], [2.094212, 0.88852, 12.517552], [2.129941, 3.729938, 12.149911], [0.671414, 2.109194, 10.271271], [3.641098, 4.949346, 9.910559], [2.166371, 3.352164, 8.030554], [6.266189, 5.358439, 23.649952], [6.3822, 1.633295, 25.610709], [4.834005, 4.079336, 25.886278], [3.102642, 3.017712, 28.212102], [6.186968, 5.703955, 28.032139], [4.552864, 4.335474, 30.190353], [3.658738, 1.410187, 30.280383], [6.5973, 4.55723, 0.921672], [5.212962, 2.100521, 1.350788], [3.682385, 0.557145, 3.380004], [6.69891, 3.380595, 3.357507], [5.171917, 2.085875, 5.447925], [6.624969, 4.583264, 5.788482], [3.668585, 0.882995, 7.688544], [4.852724, 2.90021, 23.293799], [3.395589, 1.29364, 21.419258], [6.39914, 4.12645, 21.08184], [4.897174, 2.526344, 19.232873], [4.932114, 5.360442, 18.835835], [6.423056, 3.731506, 16.982688], [4.985776, 1.293597, 16.627116], [4.984919, 4.957517, 14.749133], [3.565802, 2.509035, 14.372945], [5.033411, 0.884817, 12.504566], [5.072423, 3.730185, 12.149128], [3.607395, 2.115563, 10.274232], [6.572664, 4.945315, 9.917003], [5.111707, 3.348908, 8.016929], [0.466227, 5.337898, 23.632275], [0.440212, 1.667469, 25.460341], [-1.098743, 4.193534, 26.000381], [6.139293, 2.923518, 28.045038], [0.541266, 5.635562, 28.054121], [-1.039361, 4.345759, 30.041038], [6.541203, 1.82129, 30.415944], [0.674642, 4.497567, 0.865245], [8.109373, 2.03289, 1.242413], [6.654588, 0.560679, 3.420433], [0.825445, 3.354666, 3.323814], [8.133051, 2.079808, 5.450865], [0.735478, 4.601694, 5.75034], [6.613447, 0.884706, 7.680347], [7.766431, 2.920635, 23.378871], [6.356816, 1.27761, 21.436602], [0.488427, 4.136532, 21.04673], [7.83833, 2.511603, 19.194113], [-0.935123, 5.364686, 18.867837], [0.538085, 3.739705, 16.993439], [7.929653, 1.287875, 16.604139], [-0.878903, 4.95094, 14.738831], [6.487569, 2.511318, 14.380278], [7.969253, 0.887667, 12.514632], [-0.800005, 3.728945, 12.144204], [6.541769, 2.111193, 10.268631], [0.706208, 4.948756, 9.927446], [-0.746212, 3.34427, 8.02033]]}}, {"cell": "(10-11) twin boundary with one Co", "site": "in place of one Ti, 0.4 Å from site 6, with like sites only 2.94 Å apart, 8 neighbours at 2.47–2.90 Å and the next at 3.15, +1.2 µB", "energy_from_the_grain_eV": -0.113, "dft_version": "0.2.0", "k_mesh": [4, 6, 1], "energy_eV": -212993.05366508372, "stress_GPa": [[1.7973, -0.2513, 0.3602], [-0.2513, 1.0297, 0.4371], [0.3602, 0.4371, 0.0536]], "total_site_moment_bohr_magnetons": 0.92, "start_made_by": "relaxation in the learned potential PET-MAD", "start_angstrom": {"symbols": ["Ti", "Ti", "Ti", "Ti", "Ti", "Ti", "Ti", "Ti", "Ti", "Ti", "Ti", "Ti", "Ti", "Ti", "Ti", "Ti", "Ti", "Ti", "Ti", "Ti", "Ti", "Ti", "Ti", "Ti", "Ti", "Ti", "Ti", "Ti", "Ti", "Ti", "Ti", "Ti", "Ti", "Ti", "Ti", "Ti", "Ti", "Ti", "Ti", "Ti", "Ti", "Ti", "Ti", "Ti", "Ti", "Ti", "Ti", "Ti", "Ti", "Ti", "Ti", "Ti", "Ti", "Ti", "Ti", "Ti", "Ti", "Ti", "Ti", "Ti", "Ti", "Ti", "Ti", "Ti", "Ti", "Ti", "Ti", "Co", "Ti", "Ti", "Ti", "Ti", "Ti", "Ti", "Ti", "Ti", "Ti", "Ti", "Ti", "Ti", "Ti", "Ti", "Ti", "Ti"], "cell": [[8.8053, 0.0, 0.0], [-1.46755, 5.287906, 0.0], [-0.073378, 0.969449, 31.313173]], "positions": [[3.49703, 5.394784, 23.679493], [3.435369, 1.725055, 25.507861], [1.987617, 4.23134, 25.823693], [0.56366, 3.004159, 27.92631], [3.42641, 5.796033, 27.839297], [2.148703, 4.159346, 30.292679], [0.519438, 1.770915, 30.239324], [3.489936, 4.636578, 1.147341], [2.516106, 1.993379, 1.713607], [0.688253, 0.731178, 3.613039], [4.279857, 3.370005, 3.54276], [2.445423, 2.054702, 5.382385], [3.417132, 4.497134, 6.04724], [0.542482, 0.913901, 7.470461], [1.988547, 2.938832, 23.274251], [0.51679, 1.315099, 21.410755], [3.45209, 4.152127, 21.067216], [1.982932, 2.512961, 19.195451], [1.962082, 5.358071, 18.821369], [3.418766, 3.715953, 16.942033], [1.938435, 1.270531, 16.591311], [1.921554, 4.920546, 14.69775], [0.453503, 2.468531, 14.368117], [1.883636, 0.840928, 12.442503], [1.867703, 3.685173, 12.077006], [0.358307, 2.051318, 10.142268], [3.358199, 4.890094, 9.87907], [1.865162, 3.282327, 8.003668], [6.407387, 5.388457, 23.674212], [6.443409, 1.696362, 25.588446], [4.97579, 4.16397, 25.936896], [3.438257, 3.008383, 27.972199], [6.525009, 5.707162, 27.903105], [4.952194, 4.404202, 29.88812], [3.803856, 1.752835, 30.293298], [6.881921, 4.493995, 1.194762], [5.144979, 2.242349, 1.161101], [4.081532, 0.545688, 3.64414], [7.27926, 3.20988, 3.720886], [5.636893, 1.998716, 5.630512], [6.199163, 4.879848, 5.629355], [3.427218, 0.852617, 7.649817], [4.943346, 2.928772, 23.326003], [3.474485, 1.313364, 21.426507], [6.380081, 4.146467, 21.070866], [4.911183, 2.515111, 19.181843], [4.889517, 5.356154, 18.816458], [6.358803, 3.713567, 16.949047], [4.863315, 1.272139, 16.571733], [4.873625, 4.914091, 14.720404], [3.367505, 2.478335, 14.329087], [4.844926, 0.824879, 12.496591], [4.822382, 3.676937, 12.110859], [3.337082, 2.032494, 10.259324], [6.340917, 4.848939, 9.934848], [4.85754, 3.225215, 8.106892], [0.533095, 5.399905, 23.611468], [0.577707, 1.700316, 25.530921], [-0.878799, 4.196484, 25.881271], [6.452002, 2.833621, 28.159909], [0.618691, 5.776798, 28.113018], [-0.9773, 4.292544, 30.12277], [6.630857, 1.768328, 30.808496], [0.720858, 4.72015, 0.731128], [8.542105, 2.059502, 1.263273], [6.742527, 0.631628, 2.98179], [1.105729, 3.632036, 3.266636], [8.276265, 2.077842, 5.5787], [0.464834, 4.386013, 5.784162], [6.431757, 0.750565, 7.844387], [7.863057, 2.922268, 23.313326], [6.396504, 1.309596, 21.421239], [0.500378, 4.152135, 21.03599], [7.84195, 2.514374, 19.183202], [-0.987242, 5.35745, 18.812975], [0.49366, 3.716805, 16.962468], [7.800481, 1.270466, 16.581665], [-0.993681, 4.919558, 14.727619], [6.311955, 2.470896, 14.342794], [7.803029, 0.834161, 12.492977], [-1.015501, 3.662722, 12.143743], [6.329642, 2.047158, 10.295344], [0.38434, 4.901303, 9.820856], [-1.201117, 3.327171, 7.77031]]}, "relaxed_by_dft_angstrom": {"symbols": ["Ti", "Ti", "Ti", "Ti", "Ti", "Ti", "Ti", "Ti", "Ti", "Ti", "Ti", "Ti", "Ti", "Ti", "Ti", "Ti", "Ti", "Ti", "Ti", "Ti", "Ti", "Ti", "Ti", "Ti", "Ti", "Ti", "Ti", "Ti", "Ti", "Ti", "Ti", "Ti", "Ti", "Ti", "Ti", "Ti", "Ti", "Ti", "Ti", "Ti", "Ti", "Ti", "Ti", "Ti", "Ti", "Ti", "Ti", "Ti", "Ti", "Ti", "Ti", "Ti", "Ti", "Ti", "Ti", "Ti", "Ti", "Ti", "Ti", "Ti", "Ti", "Ti", "Ti", "Ti", "Ti", "Ti", "Ti", "Co", "Ti", "Ti", "Ti", "Ti", "Ti", "Ti", "Ti", "Ti", "Ti", "Ti", "Ti", "Ti", "Ti", "Ti", "Ti", "Ti"], "cell": [[8.8053, 0.0, 0.0], [-1.46755, 5.287906, 0.0], [-0.073378, 0.969449, 31.313173]], "positions": [[3.48682, 5.400498, 23.675845], [3.418908, 1.731267, 25.512102], [1.970138, 4.237743, 25.813952], [0.570821, 2.97136, 27.89449], [3.41657, 5.785016, 27.819839], [2.209388, 4.15755, 30.296262], [0.565236, 1.792281, 30.230582], [3.532476, 4.645912, 1.159679], [2.523343, 2.00853, 1.66993], [0.706068, 0.704332, 3.562664], [4.304305, 3.335432, 3.524276], [2.433735, 2.022273, 5.361311], [3.41295, 4.495408, 5.980732], [0.56287, 0.89866, 7.559522], [1.982014, 2.944272, 23.272799], [0.512096, 1.318521, 21.409346], [3.442126, 4.152379, 21.069439], [1.973909, 2.514149, 19.195061], [1.961873, 5.360495, 18.825291], [3.414719, 3.720822, 16.950964], [1.938365, 1.277968, 16.592899], [1.918703, 4.923716, 14.70909], [0.455163, 2.475423, 14.37435], [1.897405, 0.852607, 12.459188], [1.891701, 3.692573, 12.093607], [0.390892, 2.054895, 10.200235], [3.364884, 4.896447, 9.907423], [1.867658, 3.309072, 7.992695], [6.397227, 5.385785, 23.66741], [6.431616, 1.708206, 25.5791], [4.969611, 4.179802, 25.940607], [3.415172, 2.998567, 27.964295], [6.530254, 5.706793, 27.891971], [4.951905, 4.363706, 29.854821], [3.825592, 1.714102, 30.26875], [6.874154, 4.496801, 1.248374], [5.185067, 2.212383, 1.125611], [4.066899, 0.541379, 3.582335], [7.213889, 3.271602, 3.760386], [5.581817, 1.977617, 5.634007], [6.205852, 4.887878, 5.655822], [3.430972, 0.864458, 7.659323], [4.931114, 2.932675, 23.324578], [3.464038, 1.314975, 21.422683], [6.375529, 4.14865, 21.067332], [4.903603, 2.52085, 19.185124], [4.886017, 5.361202, 18.816593], [6.350704, 3.718788, 16.951167], [4.864296, 1.275387, 16.578645], [4.870126, 4.928621, 14.723957], [3.381644, 2.483774, 14.3452], [4.845137, 0.8426, 12.499572], [4.827984, 3.684287, 12.11734], [3.338555, 2.043283, 10.256024], [6.339864, 4.876106, 9.933139], [4.849144, 3.231164, 8.103687], [0.529802, 5.4003, 23.597008], [0.578365, 1.689208, 25.52015], [-0.885437, 4.184511, 25.865128], [6.47621, 2.852612, 28.117461], [0.623939, 5.725221, 28.170132], [-1.020572, 4.299885, 30.152568], [6.668351, 1.725891, 30.704483], [0.735482, 4.651873, 0.736734], [8.522848, 2.044236, 1.259691], [6.756278, 0.651324, 3.024352], [1.035936, 3.579649, 3.274546], [8.344277, 2.06274, 5.600505], [0.449922, 4.453742, 5.771732], [6.37203, 0.753826, 7.843035], [7.861508, 2.920895, 23.300587], [6.383125, 1.309722, 21.418478], [0.496184, 4.155142, 21.03053], [7.833831, 2.516669, 19.18754], [-0.992374, 5.360914, 18.814256], [0.488724, 3.72325, 16.968939], [7.803663, 1.279983, 16.585951], [-0.994712, 4.925218, 14.739008], [6.318698, 2.485096, 14.345782], [7.79656, 0.844548, 12.503549], [-1.006188, 3.683243, 12.152618], [6.33521, 2.068366, 10.309008], [0.405152, 4.880824, 9.845308], [-1.195251, 3.323793, 7.797499]]}}, {"cell": "clean Σ7(0001) twist boundary", "k_mesh": [5, 5, 1], "energy_eV": -210364.32520815844, "stress_GPa": [[0.4088, 0.0046, 0.0438], [0.0046, 0.4026, -0.0083], [0.0438, -0.0083, -0.0734]], "total_site_moment_bohr_magnetons": 0.0, "start_made_by": "relaxation in the learned potential PET-MAD", "start_angstrom": {"symbols": ["Ti", "Ti", "Ti", "Ti", "Ti", "Ti", "Ti", "Ti", "Ti", "Ti", "Ti", "Ti", "Ti", "Ti", "Ti", "Ti", "Ti", "Ti", "Ti", "Ti", "Ti", "Ti", "Ti", "Ti", "Ti", "Ti", "Ti", "Ti", "Ti", "Ti", "Ti", "Ti", "Ti", "Ti", "Ti", "Ti", "Ti", "Ti", "Ti", "Ti", "Ti", "Ti", "Ti", "Ti", "Ti", "Ti", "Ti", "Ti", "Ti", "Ti", "Ti", "Ti", "Ti", "Ti", "Ti", "Ti", "Ti", "Ti", "Ti", "Ti", "Ti", "Ti", "Ti", "Ti", "Ti", "Ti", "Ti", "Ti", "Ti", "Ti", "Ti", "Ti", "Ti", "Ti", "Ti", "Ti", "Ti", "Ti", "Ti", "Ti", "Ti", "Ti", "Ti", "Ti"], "cell": [[7.33775, 2.541871, 0.0], [1.46755, 7.625613, 0.0], [-0.807153, 4.109358, 27.962689]], "positions": [[0.026623, 4.550749, 22.176398], [5.825414, 6.242931, 24.492771], [1.443164, 7.153359, 22.154396], [-0.039264, 6.23098, 24.472934], [2.839313, 9.519885, 22.172895], [1.373653, 8.772107, 24.494245], [2.772875, 4.527202, 22.146873], [2.87773, 11.276286, 24.491378], [4.385766, 6.988224, 22.151148], [2.867953, 6.221687, 24.470263], [5.801226, 9.612466, 22.259482], [4.328165, 8.735731, 24.47146], [7.204472, 12.22364, 22.175711], [5.783534, 11.327519, 24.471704], [-0.05712, 4.52746, 26.816563], [8.087363, 9.731562, 1.180415], [1.414667, 7.071048, 26.822029], [0.752149, 2.10999, 1.174958], [2.874695, 9.606024, 26.821847], [2.220345, 4.650887, 1.187647], [4.339095, 12.153985, 26.8162], [3.68633, 7.198532, 1.180938], [4.343913, 7.060491, 26.81604], [3.691148, 2.105037, 1.180778], [5.809898, 9.608135, 26.809331], [5.155548, 4.652999, 1.175131], [7.278094, 12.149033, 26.82202], [6.615577, 7.187975, 1.174949], [2.20483, 8.016091, 3.504207], [8.003621, 9.708273, 5.82058], [2.246709, 2.931503, 3.525274], [0.825771, 2.035382, 5.821267], [3.702078, 5.523291, 3.525518], [2.229017, 4.646557, 5.737496], [5.16229, 8.037336, 3.526715], [3.644477, 7.270799, 5.84583], [5.152513, 2.982736, 3.5056], [5.257368, 9.73182, 5.850105], [6.65659, 5.486916, 3.502733], [5.19093, 4.739137, 5.824083], [8.069507, 8.028043, 3.524044], [6.587079, 7.105664, 5.842582], [1.187914, 5.883676, 19.805427], [6.852117, 8.249996, 17.506863], [4.00826, 4.930708, 19.802612], [2.271343, 4.645324, 17.484077], [0.864103, 8.848567, 19.831449], [6.462654, 11.196822, 17.506618], [3.422934, 7.851151, 19.801925], [1.804136, 7.528878, 17.486944], [6.150036, 6.64869, 19.827175], [4.536603, 6.490963, 17.485551], [3.073543, 10.793614, 19.823926], [-0.062819, 2.831692, 17.508059], [5.809677, 9.610839, 19.71884], [4.107738, 9.386911, 17.505388], [1.18703, 5.976793, 15.156475], [6.843214, 8.282229, 12.840503], [3.912207, 4.888755, 15.156302], [2.230226, 4.648986, 12.827987], [8.110665, 11.428146, 15.162122], [6.428339, 11.178031, 12.840684], [3.492051, 7.798444, 15.161759], [1.814521, 7.558761, 12.834696], [6.215722, 6.700261, 15.162282], [4.538192, 6.460579, 12.835219], [1.601905, 3.080992, 15.156294], [-0.080422, 2.830876, 12.834856], [5.800017, 9.610037, 15.168991], [4.118037, 9.370268, 12.840676], [1.178126, 6.009026, 10.490115], [6.842329, 8.375347, 8.191551], [3.922505, 4.872112, 10.49159], [2.220566, 4.648183, 8.278138], [8.093062, 11.42733, 10.488919], [4.9567, 3.465408, 8.173052], [3.493641, 7.768059, 10.511427], [1.880207, 7.610332, 8.169803], [6.226108, 6.730145, 10.510034], [4.607309, 6.407872, 8.195053], [1.567589, 3.0622, 10.49036], [7.16614, 5.410455, 8.165529], [5.7589, 9.613698, 10.512901], [4.021983, 9.328314, 8.194366]]}, "relaxed_by_dft_angstrom": {"symbols": ["Ti", "Ti", "Ti", "Ti", "Ti", "Ti", "Ti", "Ti", "Ti", "Ti", "Ti", "Ti", "Ti", "Ti", "Ti", "Ti", "Ti", "Ti", "Ti", "Ti", "Ti", "Ti", "Ti", "Ti", "Ti", "Ti", "Ti", "Ti", "Ti", "Ti", "Ti", "Ti", "Ti", "Ti", "Ti", "Ti", "Ti", "Ti", "Ti", "Ti", "Ti", "Ti", "Ti", "Ti", "Ti", "Ti", "Ti", "Ti", "Ti", "Ti", "Ti", "Ti", "Ti", "Ti", "Ti", "Ti", "Ti", "Ti", "Ti", "Ti", "Ti", "Ti", "Ti", "Ti", "Ti", "Ti", "Ti", "Ti", "Ti", "Ti", "Ti", "Ti", "Ti", "Ti", "Ti", "Ti", "Ti", "Ti", "Ti", "Ti", "Ti", "Ti", "Ti", "Ti"], "cell": [[7.33775, 2.541871, 0.0], [1.46755, 7.625613, 0.0], [-0.807153, 4.109358, 27.962689]], "positions": [[0.007538, 4.531087, 22.194856], [5.830472, 6.239214, 24.503041], [1.451933, 7.139139, 22.212168], [-0.025719, 6.205534, 24.46635], [2.840224, 9.545436, 22.193443], [1.378052, 8.770845, 24.504069], [2.784829, 4.533236, 22.210653], [2.882158, 11.272352, 24.502992], [4.376082, 6.989799, 22.211891], [2.869798, 6.218972, 24.490351], [5.806058, 9.609981, 22.290383], [4.308313, 8.737464, 24.465899], [7.233891, 12.211301, 22.194242], [5.804477, 11.345759, 24.466899], [-0.050602, 4.526741, 26.825124], [8.080845, 9.732282, 1.171854], [1.408092, 7.073894, 26.839852], [0.749481, 2.105907, 1.159146], [2.868053, 9.599207, 26.83786], [2.221505, 4.652288, 1.194995], [4.342495, 12.149384, 26.834923], [3.684075, 7.195319, 1.170644], [4.346168, 7.063703, 26.826334], [3.687748, 2.109639, 1.162055], [5.808738, 9.606734, 26.801983], [5.16219, 4.659815, 1.159118], [7.280762, 12.153115, 26.837832], [6.622151, 7.185128, 1.157126], [2.199771, 8.019809, 3.493937], [8.022705, 9.727936, 5.802122], [2.225766, 2.913264, 3.530079], [0.796352, 2.047722, 5.802736], [3.72193, 5.521559, 3.531079], [2.224185, 4.649041, 5.706595], [5.160445, 8.040051, 3.506627], [3.654161, 7.269223, 5.785087], [5.148085, 2.986671, 3.493986], [5.245414, 9.725786, 5.786325], [6.652191, 5.488178, 3.492909], [5.190019, 4.713587, 5.803535], [8.055962, 8.053489, 3.530628], [6.578311, 7.119883, 5.78481], [1.196551, 5.907739, 19.784879], [6.871194, 8.244237, 17.512423], [3.976363, 4.930169, 19.78408], [2.26679, 4.645786, 17.474254], [0.855242, 8.858607, 19.767669], [6.449977, 11.221532, 17.511423], [3.433357, 7.825809, 19.783466], [1.798564, 7.526868, 17.47533], [6.159613, 6.646559, 19.766432], [4.530526, 6.489388, 17.475281], [3.060123, 10.783664, 19.766154], [-0.06554, 2.829856, 17.487971], [5.804268, 9.610326, 19.68794], [4.085717, 9.368309, 17.511972], [1.190667, 5.967999, 15.140462], [6.839576, 8.291023, 12.856516], [3.911244, 4.893536, 15.140491], [2.229669, 4.650717, 12.820639], [8.1058, 11.425136, 15.143399], [6.421177, 11.177827, 12.858508], [3.485732, 7.800195, 15.153199], [1.815423, 7.554941, 12.844989], [6.21482, 6.704081, 15.151989], [4.544511, 6.458828, 12.843779], [1.609066, 3.081195, 15.13847], [-0.075557, 2.833887, 12.853579], [5.800575, 9.608305, 15.176339], [4.118999, 9.365486, 12.856487], [1.159049, 6.014785, 10.484555], [6.833692, 8.351283, 8.212099], [3.944527, 4.890713, 10.485006], [2.225975, 4.648697, 8.309038], [8.095783, 11.429166, 10.509007], [4.970121, 3.475358, 8.230824], [3.499718, 7.769634, 10.521697], [1.87063, 7.612464, 8.230546], [6.23168, 6.732154, 10.521648], [4.596886, 6.433213, 8.213512], [1.580266, 3.03749, 10.485555], [7.175001, 5.400415, 8.229309], [5.763454, 9.613237, 10.522724], [4.05388, 9.328853, 8.212898]]}}, {"cell": "Σ7(0001) twist boundary with one Co", "site": "interstitial, 6 neighbours at 2.30–2.38 Å and the next at 3.15", "energy_from_the_grain_eV": -0.264, "dft_version": "0.2.0", "k_mesh": [5, 5, 1], "energy_eV": -215495.73166553883, "stress_GPa": [[-0.5243, 0.0184, 0.0395], [0.0184, -0.5279, -0.0106], [0.0395, -0.0106, -1.1442]], "total_site_moment_bohr_magnetons": -0.0, "start_made_by": "relaxation in the learned potential PET-MAD", "start_angstrom": {"symbols": ["Ti", "Ti", "Ti", "Ti", "Ti", "Ti", "Ti", "Ti", "Ti", "Ti", "Ti", "Ti", "Ti", "Ti", "Ti", "Ti", "Ti", "Ti", "Ti", "Ti", "Ti", "Ti", "Ti", "Ti", "Ti", "Ti", "Ti", "Ti", "Ti", "Ti", "Ti", "Ti", "Ti", "Ti", "Ti", "Ti", "Ti", "Ti", "Ti", "Ti", "Ti", "Ti", "Ti", "Ti", "Ti", "Ti", "Ti", "Ti", "Ti", "Ti", "Ti", "Ti", "Ti", "Ti", "Ti", "Ti", "Ti", "Ti", "Ti", "Ti", "Ti", "Ti", "Ti", "Ti", "Ti", "Ti", "Ti", "Ti", "Ti", "Ti", "Ti", "Ti", "Ti", "Ti", "Ti", "Ti", "Ti", "Ti", "Ti", "Ti", "Ti", "Ti", "Ti", "Ti", "Co"], "cell": [[7.33775, 2.541871, 0.0], [1.46755, 7.625613, 0.0], [-0.807153, 4.109358, 27.962689]], "positions": [[0.128414, 4.536047, 22.186104], [5.853958, 6.238216, 24.585078], [1.171378, 7.227299, 22.378482], [-0.095837, 6.14004, 24.549909], [2.797059, 9.439034, 22.185744], [1.379314, 8.797074, 24.583097], [2.86189, 4.237442, 22.384568], [2.86926, 11.262851, 24.585713], [4.599, 7.19717, 22.383397], [2.870211, 6.224043, 24.411752], [5.815796, 9.609277, 22.353222], [4.289541, 8.843018, 24.548708], [7.178917, 12.312426, 22.188121], [5.906955, 11.320133, 24.550737], [-0.053077, 4.523087, 26.895509], [8.074876, 9.740246, 1.211089], [1.420999, 7.057727, 26.861243], [0.7586, 2.120454, 1.203007], [2.866836, 9.610445, 26.908314], [2.222433, 4.65045, 1.236449], [4.356733, 12.172463, 26.85758], [3.690783, 7.203614, 1.210767], [4.32494, 7.066844, 26.846994], [3.688528, 2.115244, 1.178369], [5.809889, 9.609411, 26.871403], [5.168468, 4.65156, 1.202445], [7.292908, 12.153598, 26.907968], [6.610188, 7.191472, 1.200564], [2.19756, 8.019783, 3.518477], [8.024674, 9.726912, 5.813218], [2.230294, 2.913873, 3.551761], [0.798348, 2.048096, 5.814539], [3.725513, 5.524372, 3.555547], [2.224492, 4.647522, 5.719241], [5.158397, 8.044331, 3.528738], [3.653949, 7.266929, 5.79565], [5.147724, 2.984483, 3.517257], [5.245997, 9.725426, 5.797442], [6.653904, 5.489468, 3.52028], [5.191818, 4.711523, 5.815613], [8.056509, 8.052513, 3.554597], [6.575562, 7.119519, 5.798299], [1.133243, 5.93955, 19.637152], [6.818039, 8.230863, 17.450121], [3.975764, 4.860254, 19.639399], [2.248219, 4.636737, 17.388597], [0.86451, 8.843292, 19.786791], [6.481677, 11.189302, 17.450745], [3.488155, 7.859693, 19.636064], [1.791894, 7.544056, 17.38685], [6.138822, 6.64041, 19.788782], [4.54189, 6.484941, 17.388957], [3.062734, 10.801601, 19.790322], [-0.069236, 2.829919, 17.495331], [5.799929, 9.607836, 19.661845], [4.091107, 9.419919, 17.447701], [1.185327, 5.980237, 15.086807], [6.836849, 8.292416, 12.823383], [3.903821, 4.889633, 15.087875], [2.227204, 4.652702, 12.786003], [8.107363, 11.44265, 15.105836], [6.423179, 11.178321, 12.825026], [3.495537, 7.802906, 15.100302], [1.816986, 7.55875, 12.811769], [6.225321, 6.698178, 15.114471], [4.545017, 6.458013, 12.810347], [1.594606, 3.079785, 15.101403], [-0.075497, 2.835613, 12.821972], [5.8, 9.612745, 15.131791], [4.118127, 9.369979, 12.822104], [1.160126, 6.017872, 10.466645], [6.83802, 8.350915, 8.207273], [3.946911, 4.892818, 10.465314], [2.230731, 4.650788, 8.299878], [8.097378, 11.430588, 10.490259], [4.975135, 3.472242, 8.224375], [3.501857, 7.771246, 10.501937], [1.874955, 7.612117, 8.2261], [6.233886, 6.734806, 10.50287], [4.602127, 6.434412, 8.204749], [1.581146, 3.040133, 10.46664], [7.178185, 5.401649, 8.224286], [5.763808, 9.615836, 10.50301], [4.05674, 9.33, 8.206247], [2.870336, 6.22267, 21.194995]]}, "relaxed_by_dft_angstrom": {"symbols": ["Ti", "Ti", "Ti", "Ti", "Ti", "Ti", "Ti", "Ti", "Ti", "Ti", "Ti", "Ti", "Ti", "Ti", "Ti", "Ti", "Ti", "Ti", "Ti", "Ti", "Ti", "Ti", "Ti", "Ti", "Ti", "Ti", "Ti", "Ti", "Ti", "Ti", "Ti", "Ti", "Ti", "Ti", "Ti", "Ti", "Ti", "Ti", "Ti", "Ti", "Ti", "Ti", "Ti", "Ti", "Ti", "Ti", "Ti", "Ti", "Ti", "Ti", "Ti", "Ti", "Ti", "Ti", "Ti", "Ti", "Ti", "Ti", "Ti", "Ti", "Ti", "Ti", "Ti", "Ti", "Ti", "Ti", "Ti", "Ti", "Ti", "Ti", "Ti", "Ti", "Ti", "Ti", "Ti", "Ti", "Ti", "Ti", "Ti", "Ti", "Ti", "Ti", "Ti", "Ti", "Co"], "cell": [[7.33775, 2.541871, 0.0], [1.46755, 7.625613, 0.0], [-0.807153, 4.109358, 27.962689]], "positions": [[0.142387, 4.552762, 22.196125], [5.865956, 6.223591, 24.58612], [1.162741, 7.247629, 22.350313], [-0.119122, 6.137114, 24.568624], [2.796987, 9.420292, 22.194498], [1.380147, 8.807418, 24.586329], [2.840512, 4.221747, 22.351433], [2.85273, 11.25512, 24.587453], [4.619701, 7.191076, 22.351032], [2.872308, 6.220723, 24.349177], [5.812386, 9.610615, 22.354526], [4.299097, 8.859774, 24.567085], [7.151715, 12.316788, 22.195396], [5.917005, 11.299784, 24.56891], [-0.063618, 4.521872, 26.902179], [8.069283, 9.741243, 1.20298], [1.424036, 7.054812, 26.843602], [0.766889, 2.12317, 1.20603], [2.871736, 9.61825, 26.914372], [2.221434, 4.641242, 1.227661], [4.357522, 12.174345, 26.839622], [3.695406, 7.204419, 1.203176], [4.323135, 7.065923, 26.82881], [3.688768, 2.113303, 1.16459], [5.810418, 9.610045, 26.885071], [5.168283, 4.639732, 1.20534], [7.297018, 12.144398, 26.914473], [6.60045, 7.193149, 1.203784], [2.196188, 8.021417, 3.514546], [8.023593, 9.727912, 5.812572], [2.232186, 2.91675, 3.548823], [0.799205, 2.050065, 5.817009], [3.725564, 5.526704, 3.549195], [2.224487, 4.651707, 5.717409], [5.15702, 8.046732, 3.529021], [3.653705, 7.272545, 5.794209], [5.146322, 2.983421, 3.51521], [5.247776, 9.726049, 5.795044], [6.654668, 5.489993, 3.520288], [5.189489, 4.715486, 5.816943], [8.057396, 8.051748, 3.549168], [6.575039, 7.121208, 5.79647], [1.127463, 5.935595, 19.611259], [6.754315, 8.231426, 17.456761], [3.987704, 4.856429, 19.610304], [2.229643, 4.637927, 17.395853], [0.876481, 8.841495, 19.814564], [6.517628, 11.130757, 17.455159], [3.48585, 7.870895, 19.606552], [1.802561, 7.564639, 17.39593], [6.12967, 6.637418, 19.814735], [4.557748, 6.463831, 17.395695], [3.061434, 10.814775, 19.814014], [-0.066557, 2.832151, 17.520966], [5.802439, 9.610662, 19.701762], [4.130419, 9.478765, 17.456719], [1.175337, 5.986809, 15.093076], [6.840883, 8.28817, 12.821901], [3.903419, 4.873544, 15.092916], [2.228179, 4.65342, 12.798225], [8.107756, 11.45031, 15.105649], [6.426292, 11.182765, 12.824313], [3.507958, 7.807844, 15.109106], [1.820177, 7.558172, 12.82363], [6.232591, 6.692404, 15.113952], [4.543779, 6.459588, 12.822482], [1.588015, 3.074986, 15.101987], [-0.075657, 2.836807, 12.816541], [5.801274, 9.61096, 15.119178], [4.114303, 9.369102, 12.823372], [1.162681, 6.017128, 10.467421], [6.837632, 8.35215, 8.205324], [3.947461, 4.891901, 10.46852], [2.230153, 4.649975, 8.300586], [8.100019, 11.425243, 10.489198], [4.976685, 3.474646, 8.223737], [3.50038, 7.770135, 10.501322], [1.873351, 7.617139, 8.219953], [6.229175, 6.734516, 10.504336], [4.599203, 6.433544, 8.203906], [1.583693, 3.043691, 10.47148], [7.17496, 5.402146, 8.225385], [5.763334, 9.616193, 10.504125], [4.054291, 9.33222, 8.204709], [2.873562, 6.219479, 21.198097]]}}, {"cell": "Σ7(0001) twist boundary with one Co", "site": "in place of one Ti, 0.3 Å from site 3, with like sites only 2.95 Å apart, 5 neighbours at 2.46–2.62 Å and the next at 2.87, +0.9 µB", "energy_from_the_grain_eV": -0.257, "dft_version": "0.2.0", "k_mesh": [5, 5, 1], "energy_eV": -212991.3726854885, "stress_GPa": [[0.9087, 0.1138, 0.1188], [0.1138, 1.0516, 0.1811], [0.1188, 0.1811, 0.6744]], "total_site_moment_bohr_magnetons": 0.85, "start_made_by": "relaxation in the learned potential PET-MAD", "start_angstrom": {"symbols": ["Ti", "Ti", "Ti", "Ti", "Ti", "Ti", "Ti", "Ti", "Ti", "Ti", "Ti", "Ti", "Ti", "Ti", "Ti", "Ti", "Ti", "Ti", "Ti", "Ti", "Ti", "Ti", "Ti", "Ti", "Ti", "Ti", "Ti", "Ti", "Ti", "Ti", "Ti", "Ti", "Ti", "Ti", "Ti", "Ti", "Ti", "Ti", "Ti", "Ti", "Ti", "Ti", "Ti", "Ti", "Ti", "Ti", "Ti", "Ti", "Ti", "Ti", "Ti", "Ti", "Ti", "Ti", "Ti", "Ti", "Ti", "Ti", "Ti", "Ti", "Ti", "Ti", "Ti", "Ti", "Ti", "Ti", "Ti", "Ti", "Ti", "Ti", "Ti", "Co", "Ti", "Ti", "Ti", "Ti", "Ti", "Ti", "Ti", "Ti", "Ti", "Ti", "Ti", "Ti"], "cell": [[7.33775, 2.541871, 0.0], [1.46755, 7.625613, 0.0], [-0.807153, 4.109358, 27.962689]], "positions": [[0.006983, 4.62401, 22.220088], [5.859261, 6.334961, 24.529348], [1.467461, 7.190094, 22.194098], [-0.014828, 6.322767, 24.485168], [2.864783, 9.610455, 22.222988], [1.40347, 8.872104, 24.509174], [2.783392, 4.623922, 22.186229], [2.91189, 11.384872, 24.509423], [4.410102, 7.083366, 22.265509], [2.888507, 6.325102, 24.50325], [5.831459, 9.720431, 22.292805], [4.340452, 8.853077, 24.483684], [7.282765, 12.285953, 22.169875], [5.82717, 11.468902, 24.47433], [-0.016672, 4.66783, 26.848477], [8.131787, 9.891252, 1.194234], [1.442728, 7.207932, 26.856716], [0.761267, 2.27562, 1.17731], [2.890256, 9.74223, 26.856172], [2.250154, 4.823933, 1.207684], [4.380969, 12.288088, 26.85727], [3.730911, 7.384958, 1.201065], [4.380179, 7.209266, 26.850416], [3.734206, 2.27269, 1.182733], [5.835777, 9.756705, 26.830881], [5.203997, 4.84089, 1.187126], [7.306904, 12.283891, 26.85789], [6.665334, 7.35972, 1.237905], [2.248596, 8.238481, 3.530676], [8.06905, 9.995961, 5.774866], [2.271357, 3.093882, 3.513149], [0.879408, 2.301935, 5.811024], [3.746043, 5.701862, 3.512851], [2.302983, 4.846407, 5.681337], [5.239708, 8.200353, 3.597321], [3.6797, 7.395885, 5.808432], [5.204585, 3.200937, 3.494044], [5.214119, 9.934373, 5.729225], [6.707651, 5.736896, 3.587342], [5.243197, 4.943985, 5.826766], [8.074123, 8.261364, 3.612782], [6.637064, 7.43645, 6.315306], [1.190012, 5.835008, 19.787887], [6.843965, 8.113673, 17.496613], [3.980916, 4.809078, 19.744683], [2.23689, 4.517846, 17.456792], [0.796727, 8.756576, 19.71578], [6.41199, 11.072806, 17.480657], [3.40091, 7.709006, 19.789628], [1.777751, 7.399693, 17.449252], [6.150366, 6.546803, 19.804058], [4.509784, 6.363052, 17.473379], [3.037235, 10.693104, 19.741347], [-0.100534, 2.706271, 17.470664], [5.773712, 9.482809, 19.678324], [4.04451, 9.234947, 17.504745], [1.151857, 5.81304, 15.122798], [6.798994, 8.088283, 12.807873], [3.878577, 4.737207, 15.113811], [2.198751, 4.476202, 12.795399], [8.073971, 11.268786, 15.103456], [6.360985, 10.981149, 12.820895], [3.451838, 7.632244, 15.129319], [1.756453, 7.357001, 12.813954], [6.182427, 6.540926, 15.127831], [4.520649, 6.264644, 12.804783], [1.57203, 2.921726, 15.114594], [-0.119536, 2.645381, 12.800978], [5.76336, 9.445659, 15.149599], [4.08555, 9.170068, 12.839056], [1.083778, 5.71763, 10.435326], [6.944857, 8.63626, 8.443991], [3.890953, 4.696937, 10.449911], [2.172099, 4.413627, 8.250254], [8.018747, 11.202061, 10.467556], [4.947697, 3.369537, 8.173225], [3.398446, 7.570198, 10.524889], [1.795359, 7.376521, 8.247179], [6.203069, 6.585747, 10.445683], [4.531502, 6.334158, 8.205015], [1.594657, 2.800529, 10.473265], [7.189206, 5.198265, 8.267044], [5.751684, 9.355286, 10.457522], [4.132393, 9.111095, 8.188971]]}, "relaxed_by_dft_angstrom": {"symbols": ["Ti", "Ti", "Ti", "Ti", "Ti", "Ti", "Ti", "Ti", "Ti", "Ti", "Ti", "Ti", "Ti", "Ti", "Ti", "Ti", "Ti", "Ti", "Ti", "Ti", "Ti", "Ti", "Ti", "Ti", "Ti", "Ti", "Ti", "Ti", "Ti", "Ti", "Ti", "Ti", "Ti", "Ti", "Ti", "Ti", "Ti", "Ti", "Ti", "Ti", "Ti", "Ti", "Ti", "Ti", "Ti", "Ti", "Ti", "Ti", "Ti", "Ti", "Ti", "Ti", "Ti", "Ti", "Ti", "Ti", "Ti", "Ti", "Ti", "Ti", "Ti", "Ti", "Ti", "Ti", "Ti", "Ti", "Ti", "Ti", "Ti", "Ti", "Ti", "Co", "Ti", "Ti", "Ti", "Ti", "Ti", "Ti", "Ti", "Ti", "Ti", "Ti", "Ti", "Ti"], "cell": [[7.33775, 2.541871, 0.0], [1.46755, 7.625613, 0.0], [-0.807153, 4.109358, 27.962689]], "positions": [[0.011505, 4.640485, 22.227017], [5.857415, 6.336964, 24.529676], [1.465396, 7.209206, 22.191529], [-0.010971, 6.330889, 24.489938], [2.870897, 9.645379, 22.219452], [1.408875, 8.877948, 24.499684], [2.801661, 4.639497, 22.210166], [2.913467, 11.39447, 24.509229], [4.40197, 7.110018, 22.260386], [2.884074, 6.331295, 24.500344], [5.835821, 9.730689, 22.293181], [4.346022, 8.859073, 24.480562], [7.274803, 12.300314, 22.165886], [5.83365, 11.463644, 24.481644], [-0.019527, 4.657224, 26.85136], [8.130828, 9.853497, 1.200224], [1.443514, 7.194941, 26.854892], [0.75625, 2.253836, 1.182285], [2.892193, 9.734237, 26.856159], [2.245903, 4.793836, 1.199644], [4.385873, 12.279928, 26.864168], [3.733707, 7.367066, 1.198567], [4.384805, 7.198468, 26.85525], [3.73489, 2.24266, 1.193857], [5.83657, 9.753333, 26.842852], [5.206375, 4.803519, 1.190361], [7.306613, 12.272535, 26.866165], [6.659531, 7.3324, 1.24681], [2.233917, 8.203962, 3.52699], [8.067227, 9.91535, 5.802315], [2.281413, 3.039882, 3.50477], [0.861269, 2.255317, 5.820513], [3.73137, 5.662173, 3.48771], [2.327999, 4.760905, 5.702552], [5.247552, 8.168673, 3.609388], [3.67114, 7.353202, 5.784238], [5.190904, 3.150239, 3.509949], [5.229403, 9.876451, 5.799015], [6.686984, 5.702675, 3.58678], [5.228556, 4.902043, 5.819157], [8.076192, 8.185031, 3.638239], [6.636144, 7.384578, 6.29213], [1.178971, 5.81241, 19.788591], [6.839841, 8.117669, 17.489895], [3.965449, 4.785122, 19.751421], [2.232971, 4.519363, 17.45995], [0.790076, 8.744757, 19.723947], [6.416283, 11.062556, 17.483057], [3.408298, 7.694141, 19.786746], [1.782771, 7.396725, 17.453771], [6.145267, 6.537394, 19.799136], [4.519096, 6.354136, 17.478885], [3.032881, 10.662355, 19.727714], [-0.103242, 2.714724, 17.472111], [5.772616, 9.474115, 19.685906], [4.056366, 9.232412, 17.501489], [1.144931, 5.832416, 15.124376], [6.802142, 8.114788, 12.77169], [3.886871, 4.75123, 15.124537], [2.223474, 4.507159, 12.814441], [8.083815, 11.293007, 15.108227], [6.376447, 11.009801, 12.832714], [3.458652, 7.633773, 15.132761], [1.770389, 7.402869, 12.818336], [6.189775, 6.560995, 15.115111], [4.535455, 6.294061, 12.796741], [1.571892, 2.930237, 15.106311], [-0.123169, 2.702172, 12.780678], [5.768482, 9.453925, 15.144597], [4.093725, 9.199877, 12.835182], [1.120939, 5.771496, 10.480571], [6.921582, 8.635117, 8.387519], [3.912216, 4.733053, 10.452329], [2.14204, 4.443015, 8.266492], [8.020314, 11.26213, 10.469209], [4.919117, 3.401432, 8.130668], [3.419742, 7.60087, 10.535159], [1.79431, 7.446052, 8.233441], [6.191924, 6.682462, 10.364689], [4.497286, 6.337425, 8.173227], [1.595639, 2.86503, 10.492987], [7.185911, 5.242609, 8.242518], [5.773138, 9.438631, 10.480226], [4.085969, 9.12329, 8.192564]]}}, {"cell": "Σ7(0001) twist boundary with one Co", "site": "in place of one Ti, 0.4 Å from site 2, with like sites only 2.93 Å apart, 5 neighbours at 2.48–2.61 Å and the next at 2.84, +1.1 µB", "energy_from_the_grain_eV": -0.185, "dft_version": "0.2.0", "k_mesh": [5, 5, 1], "energy_eV": -212991.30445990205, "stress_GPa": [[0.8637, -0.0375, -0.1181], [-0.0375, 1.0687, -0.2418], [-0.1181, -0.2418, 0.5747]], "total_site_moment_bohr_magnetons": 0.93, "start_made_by": "relaxation in the learned potential PET-MAD", "start_angstrom": {"symbols": ["Ti", "Ti", "Ti", "Ti", "Ti", "Ti", "Ti", "Ti", "Ti", "Ti", "Ti", "Ti", "Ti", "Ti", "Ti", "Ti", "Ti", "Ti", "Ti", "Ti", "Ti", "Ti", "Ti", "Ti", "Ti", "Ti", "Ti", "Ti", "Ti", "Ti", "Ti", "Ti", "Ti", "Ti", "Ti", "Ti", "Ti", "Ti", "Ti", "Ti", "Ti", "Ti", "Ti", "Ti", "Ti", "Ti", "Ti", "Ti", "Ti", "Ti", "Ti", "Ti", "Ti", "Ti", "Ti", "Ti", "Ti", "Ti", "Ti", "Ti", "Ti", "Ti", "Ti", "Ti", "Ti", "Ti", "Ti", "Ti", "Ti", "Ti", "Ti", "Ti", "Ti", "Ti", "Ti", "Co", "Ti", "Ti", "Ti", "Ti", "Ti", "Ti", "Ti", "Ti"], "cell": [[7.33775, 2.541871, 0.0], [1.46755, 7.625613, 0.0], [-0.807153, 4.109358, 27.962689]], "positions": [[-0.012135, 4.451035, 22.186172], [5.785097, 6.15709, 24.502809], [1.433204, 7.084064, 22.231756], [-0.055969, 6.110829, 24.472808], [2.815036, 9.502902, 22.184188], [1.345498, 8.687243, 24.520308], [2.791667, 4.454393, 22.250274], [2.840835, 11.186779, 24.523423], [4.347823, 6.922956, 22.171137], [2.838841, 6.134784, 24.502917], [5.78011, 9.521996, 22.296365], [4.269644, 8.648621, 24.482115], [7.186254, 12.135809, 22.228172], [5.770904, 11.237516, 24.493407], [-0.095905, 4.402366, 26.840214], [8.005451, 9.583363, 1.184571], [1.356803, 6.95364, 26.85629], [0.684203, 1.960786, 1.189578], [2.833247, 9.479359, 26.860528], [2.178955, 4.52332, 1.215799], [4.301368, 12.035502, 26.861293], [3.635535, 7.036824, 1.191266], [4.295988, 6.951171, 26.848139], [3.631202, 1.969668, 1.186125], [5.761553, 9.478631, 26.83173], [5.111237, 4.51117, 1.238449], [7.236206, 12.036406, 26.858762], [6.577633, 7.01841, 1.190351], [2.166929, 7.823002, 3.47324], [8.03672, 9.574099, 5.751701], [2.136603, 2.728973, 3.530475], [0.740547, 1.865001, 5.821533], [3.688778, 5.306014, 3.615706], [2.044362, 4.417662, 5.694335], [5.099222, 7.885454, 3.515732], [3.603721, 6.996698, 5.75794], [5.093881, 2.835052, 3.584322], [5.200043, 9.525638, 5.775033], [6.548257, 5.288464, 3.586192], [5.053174, 4.418158, 6.338355], [7.987192, 7.871895, 3.535266], [6.457928, 6.948101, 5.829754], [1.203322, 5.98684, 19.75621], [6.888081, 8.366479, 17.493017], [3.965054, 5.025371, 19.799729], [2.280984, 4.757634, 17.463963], [0.888461, 8.950917, 19.787464], [6.472746, 11.348905, 17.502243], [3.463387, 7.922085, 19.754084], [1.814596, 7.645397, 17.465958], [6.169896, 6.749701, 19.714372], [4.544686, 6.600646, 17.44788], [3.074986, 10.845889, 19.772824], [-0.042144, 2.941726, 17.47317], [5.825167, 9.721455, 19.679342], [4.116807, 9.486964, 17.487988], [1.226739, 6.115961, 15.109462], [6.891762, 8.478103, 12.815116], [3.939493, 5.040915, 15.121954], [2.277522, 4.835698, 12.779713], [8.134257, 11.573474, 15.125187], [6.454372, 11.359599, 12.806534], [3.51467, 7.952856, 15.12318], [1.852624, 7.738652, 12.808081], [6.245762, 6.856063, 15.122227], [4.574215, 6.621827, 12.810131], [1.646466, 3.229234, 15.11186], [-0.029642, 2.996625, 12.836427], [5.838671, 9.756488, 15.145717], [4.182418, 9.524425, 12.826029], [1.241069, 6.196176, 10.427582], [6.974846, 8.435964, 8.154576], [4.041221, 5.043834, 10.434621], [2.444769, 4.768726, 8.230321], [8.105693, 11.644249, 10.459347], [5.35523, 3.235887, 8.463015], [3.53856, 7.980781, 10.487331], [1.895882, 7.739184, 8.174602], [6.289802, 6.947642, 10.538785], [4.727229, 6.67518, 8.232007], [1.628777, 3.247687, 10.477633], [7.313301, 5.544243, 8.250441], [5.832434, 9.856346, 10.428716], [4.151095, 9.537914, 8.24761]]}, "relaxed_by_dft_angstrom": {"symbols": ["Ti", "Ti", "Ti", "Ti", "Ti", "Ti", "Ti", "Ti", "Ti", "Ti", "Ti", "Ti", "Ti", "Ti", "Ti", "Ti", "Ti", "Ti", "Ti", "Ti", "Ti", "Ti", "Ti", "Ti", "Ti", "Ti", "Ti", "Ti", "Ti", "Ti", "Ti", "Ti", "Ti", "Ti", "Ti", "Ti", "Ti", "Ti", "Ti", "Ti", "Ti", "Ti", "Ti", "Ti", "Ti", "Ti", "Ti", "Ti", "Ti", "Ti", "Ti", "Ti", "Ti", "Ti", "Ti", "Ti", "Ti", "Ti", "Ti", "Ti", "Ti", "Ti", "Ti", "Ti", "Ti", "Ti", "Ti", "Ti", "Ti", "Ti", "Ti", "Ti", "Ti", "Ti", "Ti", "Co", "Ti", "Ti", "Ti", "Ti", "Ti", "Ti", "Ti", "Ti"], "cell": [[7.33775, 2.541871, 0.0], [1.46755, 7.625613, 0.0], [-0.807153, 4.109358, 27.962689]], "positions": [[-0.02946, 4.429172, 22.192716], [5.774286, 6.137819, 24.495746], [1.419657, 7.045354, 22.250631], [-0.068566, 6.098092, 24.472538], [2.808299, 9.479186, 22.183405], [1.34615, 8.671972, 24.516361], [2.788621, 4.437105, 22.244756], [2.832737, 11.172808, 24.5199], [4.338053, 6.906687, 22.180907], [2.840771, 6.123891, 24.500412], [5.767488, 9.503093, 22.293705], [4.268606, 8.638219, 24.482804], [7.179574, 12.099971, 22.224322], [5.764706, 11.218144, 24.493193], [-0.104179, 4.400306, 26.841713], [7.998696, 9.602805, 1.176535], [1.348379, 6.953354, 26.860935], [0.672945, 1.982161, 1.194789], [2.830521, 9.482678, 26.864302], [2.176679, 4.539693, 1.204263], [4.2948, 12.033799, 26.855923], [3.627443, 7.058828, 1.193819], [4.287626, 6.957681, 26.850884], [3.634378, 1.979907, 1.184486], [5.750984, 9.475121, 26.841488], [5.102662, 4.527466, 1.240367], [7.226322, 12.036352, 26.853614], [6.564794, 7.027239, 1.190743], [2.163341, 7.864355, 3.47525], [8.01028, 9.60462, 5.743204], [2.149331, 2.779203, 3.513544], [0.772501, 1.911839, 5.840968], [3.683837, 5.358798, 3.621439], [2.056452, 4.485116, 5.698146], [5.107125, 7.924047, 3.520275], [3.609113, 7.088123, 5.796024], [5.082406, 2.873202, 3.577942], [5.182487, 9.600972, 5.802216], [6.54844, 5.326, 3.601119], [5.055452, 4.491153, 6.229906], [7.986212, 7.892969, 3.513863], [6.489186, 7.009682, 5.847661], [1.224107, 6.017229, 19.760115], [6.898669, 8.375023, 17.500554], [3.987526, 5.031464, 19.807937], [2.298889, 4.759642, 17.473578], [0.893552, 8.96852, 19.770548], [6.486991, 11.340111, 17.494075], [3.486285, 7.939242, 19.748062], [1.834677, 7.654083, 17.470268], [6.196393, 6.767406, 19.718444], [4.563695, 6.59392, 17.450869], [3.089006, 10.859069, 19.778629], [-0.018953, 2.942106, 17.478834], [5.838727, 9.737901, 19.686728], [4.140147, 9.493509, 17.486473], [1.242576, 6.094785, 15.123532], [6.910095, 8.437895, 12.819677], [3.958968, 5.021249, 15.120398], [2.300761, 4.805355, 12.794462], [8.143586, 11.558155, 15.13287], [6.463652, 11.333411, 12.782718], [3.533508, 7.930968, 15.125102], [1.859913, 7.714295, 12.823066], [6.252735, 6.843399, 15.12351], [4.579806, 6.580405, 12.79827], [1.66139, 3.209537, 15.118375], [-0.025772, 2.973686, 12.843759], [5.858512, 9.74724, 15.145411], [4.192583, 9.490974, 12.824576], [1.266284, 6.155905, 10.455234], [6.95144, 8.476607, 8.144234], [4.04458, 4.955566, 10.381536], [2.329412, 4.752426, 8.23792], [8.135664, 11.578549, 10.487796], [5.289677, 3.339464, 8.410498], [3.533288, 7.930046, 10.490038], [1.918943, 7.705688, 8.152566], [6.30061, 6.910883, 10.527334], [4.694338, 6.626114, 8.234043], [1.614956, 3.20838, 10.511975], [7.245045, 5.53568, 8.229156], [5.849471, 9.789165, 10.465173], [4.098038, 9.530553, 8.239825]]}}, {"cell": "Σ7(0001) twist boundary with one Co", "site": "in place of one Ti, 0.9 Å from site 1, with like sites only 2.60 Å apart, 5 neighbours at 2.44–2.52 Å and the next at 2.94, +0.7 µB", "energy_from_the_grain_eV": -0.178, "dft_version": "0.2.0", "k_mesh": [5, 5, 1], "energy_eV": -212991.2940353019, "stress_GPa": [[0.8524, 0.1957, -0.0968], [0.1957, 0.9963, -0.6322], [-0.0968, -0.6322, 0.6592]], "total_site_moment_bohr_magnetons": 0.02, "start_made_by": "relaxation in the learned potential PET-MAD", "start_angstrom": {"symbols": ["Ti", "Ti", "Ti", "Ti", "Ti", "Ti", "Ti", "Ti", "Ti", "Ti", "Ti", "Ti", "Ti", "Ti", "Ti", "Ti", "Ti", "Ti", "Ti", "Ti", "Ti", "Ti", "Ti", "Ti", "Ti", "Ti", "Ti", "Ti", "Ti", "Ti", "Ti", "Ti", "Ti", "Ti", "Ti", "Ti", "Ti", "Ti", "Ti", "Ti", "Ti", "Ti", "Ti", "Ti", "Ti", "Ti", "Ti", "Ti", "Ti", "Ti", "Ti", "Ti", "Ti", "Ti", "Ti", "Ti", "Ti", "Ti", "Ti", "Ti", "Ti", "Ti", "Ti", "Ti", "Ti", "Ti", "Ti", "Ti", "Ti", "Ti", "Ti", "Ti", "Ti", "Co", "Ti", "Ti", "Ti", "Ti", "Ti", "Ti", "Ti", "Ti", "Ti", "Ti"], "cell": [[7.33775, 2.541871, 0.0], [1.46755, 7.625613, 0.0], [-0.807153, 4.109358, 27.962689]], "positions": [[-0.002871, 4.42875, 22.183995], [5.798701, 6.134512, 24.503007], [1.44476, 7.061754, 22.227571], [-0.044234, 6.089375, 24.470689], [2.824338, 9.479416, 22.18661], [1.353965, 8.66287, 24.523042], [2.799489, 4.431074, 22.25263], [2.851088, 11.162032, 24.523464], [4.357357, 6.901194, 22.173155], [2.847411, 6.113495, 24.501702], [5.790657, 9.500409, 22.295662], [4.280354, 8.626774, 24.47829], [7.196615, 12.114549, 22.226356], [5.782359, 11.220451, 24.491979], [-0.08374, 4.390957, 26.840335], [8.050172, 9.552659, 1.189705], [1.369671, 6.935728, 26.85918], [0.709758, 1.949208, 1.187252], [2.835955, 9.452027, 26.85877], [2.176273, 4.478349, 1.270036], [4.30934, 12.009688, 26.859643], [3.651251, 7.006315, 1.189001], [4.313983, 6.920569, 26.841875], [3.617152, 1.942913, 1.180513], [5.772197, 9.466033, 26.824291], [5.114059, 4.488903, 1.176887], [7.253519, 12.017608, 26.862459], [6.59176, 7.040007, 1.188586], [2.171309, 7.875522, 3.482514], [8.047932, 9.509746, 5.770603], [2.191383, 2.772871, 3.615637], [0.698292, 1.925857, 5.827125], [3.610079, 5.294567, 3.601483], [2.109748, 4.372846, 6.33483], [5.098617, 7.836785, 3.521368], [3.536745, 6.986374, 5.730495], [5.123747, 2.732309, 3.494299], [5.207647, 9.454926, 5.758972], [6.560445, 5.30182, 3.497727], [5.109639, 4.405071, 5.704995], [8.060912, 7.826656, 3.615985], [6.496701, 6.93576, 5.813635], [1.201021, 5.962073, 19.75586], [6.884971, 8.344585, 17.493507], [3.965754, 5.001573, 19.800757], [2.280284, 4.73092, 17.466626], [0.888125, 8.925982, 19.784679], [6.471694, 11.322831, 17.503977], [3.463126, 7.89578, 19.757269], [1.816492, 7.620896, 17.465877], [6.170309, 6.726909, 19.714965], [4.541913, 6.576031, 17.449721], [3.072881, 10.823072, 19.777464], [-0.044321, 2.917589, 17.474447], [5.823117, 9.697463, 19.679565], [4.115248, 9.460567, 17.488245], [1.224283, 6.090196, 15.121197], [6.887026, 8.439693, 12.838915], [3.94293, 5.017898, 15.123979], [2.271281, 4.798365, 12.78476], [8.131951, 11.544694, 15.122794], [6.46548, 11.351815, 12.824368], [3.515813, 7.927526, 15.117569], [1.840007, 7.696998, 12.808721], [6.243517, 6.823511, 15.125627], [4.567333, 6.614892, 12.811884], [1.639487, 3.197241, 15.118637], [-0.016574, 2.981639, 12.823356], [5.828901, 9.738217, 15.143388], [4.155195, 9.517231, 12.80439], [1.215583, 6.131942, 10.436664], [6.931766, 8.466873, 8.185474], [3.942811, 5.040133, 10.428819], [2.503667, 5.493125, 8.483803], [8.156399, 11.619845, 10.479544], [5.025176, 3.761766, 8.266875], [3.512229, 7.967454, 10.452115], [1.896676, 7.83111, 8.175244], [6.226776, 6.88103, 10.532306], [4.635047, 6.75502, 8.197617], [1.683089, 3.312187, 10.453813], [7.373417, 5.688623, 8.251149], [5.866743, 9.758662, 10.483817], [4.161696, 9.681953, 8.208809]]}, "relaxed_by_dft_angstrom": {"symbols": ["Ti", "Ti", "Ti", "Ti", "Ti", "Ti", "Ti", "Ti", "Ti", "Ti", "Ti", "Ti", "Ti", "Ti", "Ti", "Ti", "Ti", "Ti", "Ti", "Ti", "Ti", "Ti", "Ti", "Ti", "Ti", "Ti", "Ti", "Ti", "Ti", "Ti", "Ti", "Ti", "Ti", "Ti", "Ti", "Ti", "Ti", "Ti", "Ti", "Ti", "Ti", "Ti", "Ti", "Ti", "Ti", "Ti", "Ti", "Ti", "Ti", "Ti", "Ti", "Ti", "Ti", "Ti", "Ti", "Ti", "Ti", "Ti", "Ti", "Ti", "Ti", "Ti", "Ti", "Ti", "Ti", "Ti", "Ti", "Ti", "Ti", "Ti", "Ti", "Ti", "Ti", "Co", "Ti", "Ti", "Ti", "Ti", "Ti", "Ti", "Ti", "Ti", "Ti", "Ti"], "cell": [[7.33775, 2.541871, 0.0], [1.46755, 7.625613, 0.0], [-0.807153, 4.109358, 27.962689]], "positions": [[-0.015034, 4.416223, 22.187602], [5.791963, 6.121885, 24.499301], [1.433845, 7.032125, 22.244438], [-0.053543, 6.078253, 24.473028], [2.81788, 9.463004, 22.18768], [1.355795, 8.651005, 24.521835], [2.796883, 4.417669, 22.242639], [2.844868, 11.153339, 24.519887], [4.351568, 6.891476, 22.177862], [2.857082, 6.107733, 24.497067], [5.784226, 9.487943, 22.290744], [4.284804, 8.619511, 24.478331], [7.193982, 12.088927, 22.226701], [5.779751, 11.202607, 24.490181], [-0.082864, 4.379795, 26.846127], [8.053179, 9.542895, 1.194562], [1.36865, 6.929621, 26.863045], [0.713515, 1.945976, 1.195771], [2.836092, 9.446964, 26.866786], [2.180251, 4.47202, 1.263803], [4.307399, 12.002306, 26.848858], [3.652226, 6.994286, 1.194468], [4.311955, 6.915118, 26.849864], [3.613561, 1.935422, 1.183424], [5.77011, 9.457975, 26.834508], [5.109813, 4.483866, 1.183513], [7.252624, 12.008645, 26.864473], [6.595622, 7.037188, 1.189201], [2.170881, 7.856506, 3.484291], [8.026295, 9.476122, 5.790251], [2.179376, 2.78494, 3.606622], [0.711922, 1.881362, 5.832491], [3.585035, 5.260995, 3.638788], [2.113522, 4.383846, 6.306667], [5.105418, 7.834047, 3.514911], [3.543862, 6.988631, 5.782119], [5.127476, 2.712684, 3.493707], [5.190464, 9.471779, 5.783099], [6.562889, 5.28863, 3.495768], [5.124722, 4.384021, 5.740177], [8.078752, 7.793318, 3.615614], [6.50701, 6.912762, 5.815582], [1.210253, 5.992308, 19.760349], [6.888532, 8.359016, 17.493874], [3.974669, 5.01492, 19.804204], [2.287615, 4.745184, 17.465587], [0.884903, 8.945829, 19.771833], [6.473962, 11.327603, 17.500056], [3.473436, 7.915414, 19.751574], [1.828174, 7.636481, 17.469386], [6.184783, 6.747638, 19.718294], [4.551323, 6.583649, 17.447548], [3.080333, 10.842051, 19.775563], [-0.033642, 2.927106, 17.477966], [5.827643, 9.714052, 19.683179], [4.125703, 9.475925, 17.48511], [1.229453, 6.099979, 15.127631], [6.89183, 8.440826, 12.834375], [3.945055, 5.027036, 15.123368], [2.263693, 4.800444, 12.770445], [8.137277, 11.553298, 15.127026], [6.482226, 11.354243, 12.825395], [3.52391, 7.944178, 15.110561], [1.850425, 7.70457, 12.816299], [6.249261, 6.828074, 15.122495], [4.567658, 6.632808, 12.809658], [1.646356, 3.208783, 15.114907], [-0.005295, 2.986962, 12.815741], [5.83168, 9.747966, 15.130839], [4.154639, 9.547496, 12.787054], [1.243762, 6.160965, 10.462038], [6.929068, 8.463677, 8.17966], [3.924718, 5.052416, 10.472207], [2.48421, 5.467169, 8.464502], [8.182845, 11.630151, 10.47307], [4.989287, 3.755932, 8.269559], [3.503298, 7.998613, 10.447617], [1.881568, 7.856091, 8.138535], [6.235067, 6.877327, 10.540019], [4.634497, 6.749559, 8.198856], [1.671932, 3.387131, 10.389547], [7.323928, 5.686515, 8.197443], [5.862919, 9.757159, 10.485737], [4.136072, 9.684674, 8.200048]]}}], "run_times": ["r²SCAN lattice constants in the DFT code (2 atoms): 86 s on 16 vCPUs (Intel Xeon).", "r²SCAN equation of state in the DFT code (2 atoms): 23 s on 16 vCPUs (Intel Xeon).", "vibrations with the learned potential PET-MAD (96 atoms): 45 s on 16 vCPUs (AMD EPYC).", "search for sites, and vibrations, with the learned potential PET-MAD, 4 runs (84 to 112 atoms): 103 to 397 s each on 16 vCPUs (AMD EPYC, Intel Xeon).", "r²SCAN relaxation, 4 runs (84 to 112 atoms): 31 to 305 s each on 16 vCPUs (AMD EPYC).", "r²SCAN relaxation, 12 runs (84 to 113 atoms): 826 to 9,116 s each on 60 vCPUs (AMD EPYC).", "search for the boundary's structure with the learned potential PET-MAD, 3 runs (84 to 112 atoms): 113 to 236 s each on 16 vCPUs (AMD EPYC, Intel Xeon)."]}